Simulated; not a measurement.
{"material": "Zr in Ta at 700 K", "family": "solutes at the grain boundaries of liners, plugs and other chip metals", "design": {"metal": "Ta", "solute": "Zr", "kelvin": 700}, "subject": "A solute's segregation to high-angle grain boundaries of a metal", "method": "The DFT code: r²SCAN with PAW at 420 eV and Gaussian smearing of 0.2 eV, extrapolated to none, with spin where the host is Co, and a starting spin on solutes that may keep one. One solute lies in a crystal of 96 to 128 atoms, or at one of three high-angle boundaries in a periodic bicrystal of 80 to 112. The learned potential PET-OMat (or PET-MAD, for Ti, and for O and F in Co, Mo and W) picks up to four sites at each, and DFT relaxes them. The boundaries' widths, the harmonic vibrations and the thermal expansion come from such a potential. White and Coghlan's isotherm combines the sites. Each energy is corrected, from DFT's stress, for the strain that the cell would release if the grain could swell or the boundary widen. The boundary's stiffness is the potential's.", "check_against_measurements": {"summary": "No usable free energy of one solute was found measured in any of these metals, so the checks are on others. On fourteen pairs in Cu, Ni, Al, Pt and Nb, the change between two solutes was 0.28 eV off, against 0.46 for predicting no change, and on ten in Fe it was 0.55 against 0.35, mostly since P and S were 1.1 and 0.7 eV too strong, with nearly every large change in the right direction. The measured values were about 0.6 of ours, so the error grows with the strength. Four pairs in hcp metals were checked, which is too few for a verdict. Ca and Y in Mg (−0.37 and −0.25 eV) were near the −0.32 and −0.27 that we derived from single boundaries' profiles (Mouhib 2024, whose own value from the peak is about −0.16, and Robson 2016). Co and Cr in Zr were too strong by 1.2 and 0.5 eV, against tracer diffusion's −0.07 and 0 (Corvalán Moya 2007), and the cause is unchecked. In an as-grown Ru film, which needn't be at equilibrium, one impurity that segregates in our calculation wasn't enriched at the boundaries (Wang and co-workers). Nothing checks the deepest site or the added volume, and the clean boundaries' energies, which the reports print, failed a check against hot metals, by threefold in W and Mo.", "properties": {"free energy of segregation to the boundaries": {"bar": "unchecked", "least_change_taken_as_resolved": "0.7 eV"}}, "failed": {"a clean boundary's energy": "an error in a change of 0.60 in the logarithm, against a bar of 0.30 and 0.50 for predicting no change"}}, "limits": "Three ordered boundaries stand for a polycrystal's. The sites fill independently, so solutes neither attract nor repel one another, beyond their own images 5 to 10 Å away. Whether the solute would dissolve or precipitate isn't tested. A site is set aside if the boundary rebuilds around it and stays so without the solute. In the small cell one grain can slide about 1 Å towards a solute. Such sites are kept, and their number is rough. A solute with no preference comes out near −0.05 eV, since the sites that are counted can make several monolayers. The boundaries in Ti, hcp Co and Au include twins or other boundaries of low energy, since some that are more general rebuild in the potential. r²SCAN in the DFT code gives hcp Co a fault of −75 mJ/m², against a measured 27 (Korner 1983), and magnetises Pd, which is held nonmagnetic here. The causes are unchecked. A solute with spin starts from one state in each cell, and no lower one is sought. In test cells of non-magnetic metals, of which only Cu's had a grain boundary, other starts lowered none by more than 0.13 eV, except Co in Au (0.7 eV). At the twist boundaries of Ti and hcp Co, the k-mesh lacks some of the cell's symmetry along its long axis, which the DFT code may warn of. The effect wasn't measured.", "values": [{"property": "volume that one dissolved atom adds", "value": 3.974, "unit": "Å³"}, {"property": "free energy of segregation to the boundaries", "value": -0.641, "unit": "eV"}, {"property": "segregation energy at the deepest site that was calculated", "value": -0.821, "unit": "eV"}], "free_energy_of_segregation_eV_by_kelvin": {"400": -0.698, "500": -0.676, "600": -0.658, "700": -0.641, "800": -0.627, "900": -0.614}, "report": "Ta is bcc here, with a = 3.305 Å and a bulk modulus of 202 GPa.\nIn the grain, Zr (in place of one Ta, 14 neighbours at 2.92–3.31 Å and the next at 4.68) changes the volume by +3.97 Å³, or +22% of one Ta atom's. The learned potential PET-OMat relaxed that cell, and r²SCAN's forces on it were too small to ask for a further step.\nThe energy to move one Zr from the grain to each site, without vibrations, so that a negative one attracts it. The learned potential PET-OMat picked and first relaxed these sites, and r²SCAN in the DFT code relaxed them further wherever its forces asked for that. A site's number names a place in that clean boundary, and is the same for every solute in this metal. Its count can take in other sites that are nearly alike.\n  Σ11(332) tilt, clean 1.24 J/m² at 0 K:\n    -0.64 eV, counted as 7.8 sites/nm² (in place of one Ta, with the grains slid, 16 neighbours at 2.89–3.78 Å and the next at 4.46)\n  Σ5(310) tilt, clean 1.55 J/m² at 0 K:\n    -0.82 eV, counted as 11.6 sites/nm² (in place of one Ta, 0.1 Å from site 1, with like sites only 2.94 Å apart, 7 neighbours at 2.69–3.11 Å and the next at 3.37)\n    -0.56 eV, counted as 11.6 sites/nm² (in place of one Ta, 0.4 Å from site 2, 13 neighbours at 2.67–3.52 Å and the next at 4.12)\n    -0.43 eV, counted as 11.6 sites/nm² (in place of one Ta, 0.3 Å from site 3, 14 neighbours at 2.84–3.61 Å and the next at 4.18)\n  Σ5(210) tilt, clean 1.50 J/m² at 0 K:\n    -0.76 eV, counted as 4.1 sites/nm² (in place of one Ta, 0.0 Å from site 1, 16 neighbours at 2.93–3.77 Å and the next at 4.87)\n    -0.62 eV, counted as 8.2 sites/nm² (in place of one Ta, 0.3 Å from site 3, with like sites only 2.63 Å apart, 12 neighbours at 2.67–3.43 Å and the next at 4.07)\n    -0.46 eV, counted as 4.1 sites/nm² (in place of one Ta, 0.1 Å from site 5, 14 neighbours at 2.91–3.53 Å and the next at 4.43)\nTo the three boundaries together, at 700 K and a quarter of a monolayer, the free energy of segregation is -0.64 eV. It would be -0.73 without the vibrations and thermal expansion, which are the learned potential's, on the structures that it relaxed.\nThe isotherm gives every solute a lone atom's energy, even on neighbouring sites. If only every second one could fill where like sites are marked as close, and no site but those listed, the free energy would be -0.61 eV.", "cells": [{"cell": "clean grain", "k_mesh": [4, 4, 4], "energy_eV": -1272872.4726593425, "stress_GPa": [[-0.051, 0.0, -0.0], [0.0, -0.051, 0.0], [-0.0, 0.0, -0.051]], "total_site_moment_bohr_magnetons": 0.0, "start_made_by": "the ideal lattice", "start_angstrom": {"symbols": ["Ta", "Ta", "Ta", "Ta", "Ta", "Ta", "Ta", "Ta", "Ta", "Ta", "Ta", "Ta", "Ta", "Ta", "Ta", "Ta", "Ta", "Ta", "Ta", "Ta", "Ta", "Ta", "Ta", "Ta", "Ta", "Ta", "Ta", "Ta", "Ta", "Ta", "Ta", "Ta", "Ta", "Ta", "Ta", "Ta", "Ta", "Ta", "Ta", "Ta", "Ta", "Ta", "Ta", "Ta", "Ta", "Ta", "Ta", "Ta", "Ta", "Ta", "Ta", "Ta", "Ta", "Ta", "Ta", "Ta", "Ta", "Ta", "Ta", "Ta", "Ta", "Ta", "Ta", "Ta", "Ta", "Ta", "Ta", "Ta", "Ta", "Ta", "Ta", "Ta", "Ta", "Ta", "Ta", "Ta", "Ta", "Ta", "Ta", "Ta", "Ta", "Ta", "Ta", "Ta", "Ta", "Ta", "Ta", "Ta", "Ta", "Ta", "Ta", "Ta", "Ta", "Ta", "Ta", "Ta", "Ta", "Ta", "Ta", "Ta", "Ta", "Ta", "Ta", "Ta", "Ta", "Ta", "Ta", "Ta", "Ta", "Ta", "Ta", "Ta", "Ta", "Ta", "Ta", "Ta", "Ta", "Ta", "Ta", "Ta", "Ta", "Ta", "Ta", "Ta", "Ta", "Ta", "Ta", "Ta"], "cell": [[13.2208, 0.0, 0.0], [0.0, 13.2208, 0.0], [0.0, 0.0, 13.2208]], "positions": [[0.0, 0.0, 0.0], [1.6526, 1.6526, 1.6526], [0.0, 0.0, 3.3052], [1.6526, 1.6526, 4.9578], [0.0, 0.0, 6.6104], [1.6526, 1.6526, 8.263], [0.0, 0.0, 9.9156], [1.6526, 1.6526, 11.5682], [0.0, 3.3052, 0.0], [1.6526, 4.9578, 1.6526], [0.0, 3.3052, 3.3052], [1.6526, 4.9578, 4.9578], [0.0, 3.3052, 6.6104], [1.6526, 4.9578, 8.263], [0.0, 3.3052, 9.9156], [1.6526, 4.9578, 11.5682], [0.0, 6.6104, 0.0], [1.6526, 8.263, 1.6526], [0.0, 6.6104, 3.3052], [1.6526, 8.263, 4.9578], [0.0, 6.6104, 6.6104], [1.6526, 8.263, 8.263], [0.0, 6.6104, 9.9156], [1.6526, 8.263, 11.5682], [0.0, 9.9156, 0.0], [1.6526, 11.5682, 1.6526], [0.0, 9.9156, 3.3052], [1.6526, 11.5682, 4.9578], [0.0, 9.9156, 6.6104], [1.6526, 11.5682, 8.263], [0.0, 9.9156, 9.9156], [1.6526, 11.5682, 11.5682], [3.3052, 0.0, 0.0], [4.9578, 1.6526, 1.6526], [3.3052, 0.0, 3.3052], [4.9578, 1.6526, 4.9578], [3.3052, 0.0, 6.6104], [4.9578, 1.6526, 8.263], [3.3052, 0.0, 9.9156], [4.9578, 1.6526, 11.5682], [3.3052, 3.3052, 0.0], [4.9578, 4.9578, 1.6526], [3.3052, 3.3052, 3.3052], [4.9578, 4.9578, 4.9578], [3.3052, 3.3052, 6.6104], [4.9578, 4.9578, 8.263], [3.3052, 3.3052, 9.9156], [4.9578, 4.9578, 11.5682], [3.3052, 6.6104, 0.0], [4.9578, 8.263, 1.6526], [3.3052, 6.6104, 3.3052], [4.9578, 8.263, 4.9578], [3.3052, 6.6104, 6.6104], [4.9578, 8.263, 8.263], [3.3052, 6.6104, 9.9156], [4.9578, 8.263, 11.5682], [3.3052, 9.9156, 0.0], [4.9578, 11.5682, 1.6526], [3.3052, 9.9156, 3.3052], [4.9578, 11.5682, 4.9578], [3.3052, 9.9156, 6.6104], [4.9578, 11.5682, 8.263], [3.3052, 9.9156, 9.9156], [4.9578, 11.5682, 11.5682], [6.6104, 0.0, 0.0], [8.263, 1.6526, 1.6526], [6.6104, 0.0, 3.3052], [8.263, 1.6526, 4.9578], [6.6104, 0.0, 6.6104], [8.263, 1.6526, 8.263], [6.6104, 0.0, 9.9156], [8.263, 1.6526, 11.5682], [6.6104, 3.3052, 0.0], [8.263, 4.9578, 1.6526], [6.6104, 3.3052, 3.3052], [8.263, 4.9578, 4.9578], [6.6104, 3.3052, 6.6104], [8.263, 4.9578, 8.263], [6.6104, 3.3052, 9.9156], [8.263, 4.9578, 11.5682], [6.6104, 6.6104, 0.0], [8.263, 8.263, 1.6526], [6.6104, 6.6104, 3.3052], [8.263, 8.263, 4.9578], [6.6104, 6.6104, 6.6104], [8.263, 8.263, 8.263], [6.6104, 6.6104, 9.9156], [8.263, 8.263, 11.5682], [6.6104, 9.9156, 0.0], [8.263, 11.5682, 1.6526], [6.6104, 9.9156, 3.3052], [8.263, 11.5682, 4.9578], [6.6104, 9.9156, 6.6104], [8.263, 11.5682, 8.263], [6.6104, 9.9156, 9.9156], [8.263, 11.5682, 11.5682], [9.9156, 0.0, 0.0], [11.5682, 1.6526, 1.6526], [9.9156, 0.0, 3.3052], [11.5682, 1.6526, 4.9578], [9.9156, 0.0, 6.6104], [11.5682, 1.6526, 8.263], [9.9156, 0.0, 9.9156], [11.5682, 1.6526, 11.5682], [9.9156, 3.3052, 0.0], [11.5682, 4.9578, 1.6526], [9.9156, 3.3052, 3.3052], [11.5682, 4.9578, 4.9578], [9.9156, 3.3052, 6.6104], [11.5682, 4.9578, 8.263], [9.9156, 3.3052, 9.9156], [11.5682, 4.9578, 11.5682], [9.9156, 6.6104, 0.0], [11.5682, 8.263, 1.6526], [9.9156, 6.6104, 3.3052], [11.5682, 8.263, 4.9578], [9.9156, 6.6104, 6.6104], [11.5682, 8.263, 8.263], [9.9156, 6.6104, 9.9156], [11.5682, 8.263, 11.5682], [9.9156, 9.9156, 0.0], [11.5682, 11.5682, 1.6526], [9.9156, 9.9156, 3.3052], [11.5682, 11.5682, 4.9578], [9.9156, 9.9156, 6.6104], [11.5682, 11.5682, 8.263], [9.9156, 9.9156, 9.9156], [11.5682, 11.5682, 11.5682]]}, "relaxed_by_dft_angstrom": {"symbols": ["Ta", "Ta", "Ta", "Ta", "Ta", "Ta", "Ta", "Ta", "Ta", "Ta", "Ta", "Ta", "Ta", "Ta", "Ta", "Ta", "Ta", "Ta", "Ta", "Ta", "Ta", "Ta", "Ta", "Ta", "Ta", "Ta", "Ta", "Ta", "Ta", "Ta", "Ta", "Ta", "Ta", "Ta", "Ta", "Ta", "Ta", "Ta", "Ta", "Ta", "Ta", "Ta", "Ta", "Ta", "Ta", "Ta", "Ta", "Ta", "Ta", "Ta", "Ta", "Ta", "Ta", "Ta", "Ta", "Ta", "Ta", "Ta", "Ta", "Ta", "Ta", "Ta", "Ta", "Ta", "Ta", "Ta", "Ta", "Ta", "Ta", "Ta", "Ta", "Ta", "Ta", "Ta", "Ta", "Ta", "Ta", "Ta", "Ta", "Ta", "Ta", "Ta", "Ta", "Ta", "Ta", "Ta", "Ta", "Ta", "Ta", "Ta", "Ta", "Ta", "Ta", "Ta", "Ta", "Ta", "Ta", "Ta", "Ta", "Ta", "Ta", "Ta", "Ta", "Ta", "Ta", "Ta", "Ta", "Ta", "Ta", "Ta", "Ta", "Ta", "Ta", "Ta", "Ta", "Ta", "Ta", "Ta", "Ta", "Ta", "Ta", "Ta", "Ta", "Ta", "Ta", "Ta", "Ta", "Ta"], "cell": [[13.2208, 0.0, 0.0], [0.0, 13.2208, 0.0], [0.0, 0.0, 13.2208]], "positions": [[-0.0, -0.0, -0.0], [1.6526, 1.6526, 1.6526], [-0.0, -0.0, 3.3052], [1.6526, 1.6526, 4.9578], [-0.0, -0.0, 6.6104], [1.6526, 1.6526, 8.263], [-0.0, -0.0, 9.9156], [1.6526, 1.6526, 11.5682], [-0.0, 3.3052, -0.0], [1.6526, 4.9578, 1.6526], [-0.0, 3.3052, 3.3052], [1.6526, 4.9578, 4.9578], [-0.0, 3.3052, 6.6104], [1.6526, 4.9578, 8.263], [-0.0, 3.3052, 9.9156], [1.6526, 4.9578, 11.5682], [-0.0, 6.6104, -0.0], [1.6526, 8.263, 1.6526], [-0.0, 6.6104, 3.3052], [1.6526, 8.263, 4.9578], [-0.0, 6.6104, 6.6104], [1.6526, 8.263, 8.263], [-0.0, 6.6104, 9.9156], [1.6526, 8.263, 11.5682], [-0.0, 9.9156, -0.0], [1.6526, 11.5682, 1.6526], [-0.0, 9.9156, 3.3052], [1.6526, 11.5682, 4.9578], [-0.0, 9.9156, 6.6104], [1.6526, 11.5682, 8.263], [-0.0, 9.9156, 9.9156], [1.6526, 11.5682, 11.5682], [3.3052, -0.0, -0.0], [4.9578, 1.6526, 1.6526], [3.3052, -0.0, 3.3052], [4.9578, 1.6526, 4.9578], [3.3052, -0.0, 6.6104], [4.9578, 1.6526, 8.263], [3.3052, -0.0, 9.9156], [4.9578, 1.6526, 11.5682], [3.3052, 3.3052, -0.0], [4.9578, 4.9578, 1.6526], [3.3052, 3.3052, 3.3052], [4.9578, 4.9578, 4.9578], [3.3052, 3.3052, 6.6104], [4.9578, 4.9578, 8.263], [3.3052, 3.3052, 9.9156], [4.9578, 4.9578, 11.5682], [3.3052, 6.6104, -0.0], [4.9578, 8.263, 1.6526], [3.3052, 6.6104, 3.3052], [4.9578, 8.263, 4.9578], [3.3052, 6.6104, 6.6104], [4.9578, 8.263, 8.263], [3.3052, 6.6104, 9.9156], [4.9578, 8.263, 11.5682], [3.3052, 9.9156, -0.0], [4.9578, 11.5682, 1.6526], [3.3052, 9.9156, 3.3052], [4.9578, 11.5682, 4.9578], [3.3052, 9.9156, 6.6104], [4.9578, 11.5682, 8.263], [3.3052, 9.9156, 9.9156], [4.9578, 11.5682, 11.5682], [6.6104, -0.0, -0.0], [8.263, 1.6526, 1.6526], [6.6104, -0.0, 3.3052], [8.263, 1.6526, 4.9578], [6.6104, -0.0, 6.6104], [8.263, 1.6526, 8.263], [6.6104, -0.0, 9.9156], [8.263, 1.6526, 11.5682], [6.6104, 3.3052, -0.0], [8.263, 4.9578, 1.6526], [6.6104, 3.3052, 3.3052], [8.263, 4.9578, 4.9578], [6.6104, 3.3052, 6.6104], [8.263, 4.9578, 8.263], [6.6104, 3.3052, 9.9156], [8.263, 4.9578, 11.5682], [6.6104, 6.6104, -0.0], [8.263, 8.263, 1.6526], [6.6104, 6.6104, 3.3052], [8.263, 8.263, 4.9578], [6.6104, 6.6104, 6.6104], [8.263, 8.263, 8.263], [6.6104, 6.6104, 9.9156], [8.263, 8.263, 11.5682], [6.6104, 9.9156, -0.0], [8.263, 11.5682, 1.6526], [6.6104, 9.9156, 3.3052], [8.263, 11.5682, 4.9578], [6.6104, 9.9156, 6.6104], [8.263, 11.5682, 8.263], [6.6104, 9.9156, 9.9156], [8.263, 11.5682, 11.5682], [9.9156, -0.0, -0.0], [11.5682, 1.6526, 1.6526], [9.9156, -0.0, 3.3052], [11.5682, 1.6526, 4.9578], [9.9156, -0.0, 6.6104], [11.5682, 1.6526, 8.263], [9.9156, -0.0, 9.9156], [11.5682, 1.6526, 11.5682], [9.9156, 3.3052, -0.0], [11.5682, 4.9578, 1.6526], [9.9156, 3.3052, 3.3052], [11.5682, 4.9578, 4.9578], [9.9156, 3.3052, 6.6104], [11.5682, 4.9578, 8.263], [9.9156, 3.3052, 9.9156], [11.5682, 4.9578, 11.5682], [9.9156, 6.6104, -0.0], [11.5682, 8.263, 1.6526], [9.9156, 6.6104, 3.3052], [11.5682, 8.263, 4.9578], [9.9156, 6.6104, 6.6104], [11.5682, 8.263, 8.263], [9.9156, 6.6104, 9.9156], [11.5682, 8.263, 11.5682], [9.9156, 9.9156, -0.0], [11.5682, 11.5682, 1.6526], [9.9156, 9.9156, 3.3052], [11.5682, 11.5682, 4.9578], [9.9156, 9.9156, 6.6104], [11.5682, 11.5682, 8.263], [9.9156, 9.9156, 9.9156], [11.5682, 11.5682, 11.5682]]}}, {"cell": "grain with one Zr", "site": "in place of one Ta, 14 neighbours at 2.92–3.31 Å and the next at 4.68", "energy_from_the_grain_eV": 0.0, "k_mesh": [4, 4, 4], "energy_eV": -1267122.5938710815, "stress_GPa": [[-0.3989, -0.0, -0.0], [-0.0, -0.3989, -0.0], [-0.0, -0.0, -0.3989]], "total_site_moment_bohr_magnetons": 0.0, "start_made_by": "relaxation in the learned potential PET-OMat", "start_angstrom": {"symbols": ["Zr", "Ta", "Ta", "Ta", "Ta", "Ta", "Ta", "Ta", "Ta", "Ta", "Ta", "Ta", "Ta", "Ta", "Ta", "Ta", "Ta", "Ta", "Ta", "Ta", "Ta", "Ta", "Ta", "Ta", "Ta", "Ta", "Ta", "Ta", "Ta", "Ta", "Ta", "Ta", "Ta", "Ta", "Ta", "Ta", "Ta", "Ta", "Ta", "Ta", "Ta", "Ta", "Ta", "Ta", "Ta", "Ta", "Ta", "Ta", "Ta", "Ta", "Ta", "Ta", "Ta", "Ta", "Ta", "Ta", "Ta", "Ta", "Ta", "Ta", "Ta", "Ta", "Ta", "Ta", "Ta", "Ta", "Ta", "Ta", "Ta", "Ta", "Ta", "Ta", "Ta", "Ta", "Ta", "Ta", "Ta", "Ta", "Ta", "Ta", "Ta", "Ta", "Ta", "Ta", "Ta", "Ta", "Ta", "Ta", "Ta", "Ta", "Ta", "Ta", "Ta", "Ta", "Ta", "Ta", "Ta", "Ta", "Ta", "Ta", "Ta", "Ta", "Ta", "Ta", "Ta", "Ta", "Ta", "Ta", "Ta", "Ta", "Ta", "Ta", "Ta", "Ta", "Ta", "Ta", "Ta", "Ta", "Ta", "Ta", "Ta", "Ta", "Ta", "Ta", "Ta", "Ta", "Ta", "Ta"], "cell": [[13.2208, 0.0, 0.0], [0.0, 13.2208, 0.0], [0.0, 0.0, 13.2208]], "positions": [[0.000457, 0.001355, 0.004553], [1.685664, 1.686562, 1.68976], [0.000457, 0.001355, 3.310803], [1.652204, 1.653102, 4.966524], [0.000457, 0.001355, 6.614953], [1.652204, 1.653102, 8.263381], [0.000457, 0.001355, 9.919102], [1.685664, 1.686562, 11.540146], [0.000457, 3.307606, 0.004553], [1.652204, 4.963327, 1.656299], [0.000457, 3.311754, 3.314952], [1.652048, 4.960601, 4.963798], [0.000457, 3.309204, 6.614953], [1.652048, 4.960601, 8.266108], [0.000457, 3.311754, 9.914954], [1.652204, 4.963327, 11.573606], [0.000457, 6.611755, 0.004553], [1.652204, 8.260184, 1.656299], [0.000457, 6.611755, 3.312401], [1.652048, 8.26291, 4.963798], [0.000457, 6.611755, 6.614953], [1.652048, 8.26291, 8.266108], [0.000457, 6.611755, 9.917504], [1.652204, 8.260184, 11.573606], [0.000457, 9.915905, 0.004553], [1.685664, 11.536949, 1.68976], [0.000457, 9.911756, 3.314952], [1.652204, 11.570409, 4.966524], [0.000457, 9.914307, 6.614953], [1.652204, 11.570409, 8.263381], [0.000457, 9.911756, 9.914954], [1.685664, 11.536949, 11.540146], [3.306708, 0.001355, 0.004553], [4.962429, 1.653102, 1.656299], [3.310856, 0.001355, 3.314952], [4.959702, 1.652946, 4.963798], [3.308306, 0.001355, 6.614953], [4.959702, 1.652946, 8.266108], [3.310856, 0.001355, 9.914954], [4.962429, 1.653102, 11.573606], [3.310856, 3.311754, 0.004553], [4.959702, 4.960601, 1.656143], [3.312036, 3.312934, 3.316131], [4.95863, 4.959528, 4.962726], [3.305841, 3.30674, 6.614953], [4.95863, 4.959528, 8.26718], [3.312036, 3.312934, 9.913774], [4.959702, 4.960601, 11.573762], [3.308306, 6.611755, 0.004553], [4.959702, 8.26291, 1.656143], [3.305841, 6.611755, 3.309937], [4.95863, 8.263982, 4.962726], [3.305026, 6.611755, 6.614953], [4.95863, 8.263982, 8.26718], [3.305841, 6.611755, 9.919969], [4.959702, 8.26291, 11.573762], [3.310856, 9.911756, 0.004553], [4.962429, 11.570409, 1.656299], [3.312036, 9.910577, 3.316131], [4.959702, 11.570565, 4.963798], [3.305841, 9.916771, 6.614953], [4.959702, 11.570565, 8.266108], [3.312036, 9.910577, 9.913774], [4.962429, 11.570409, 11.573606], [6.610857, 0.001355, 0.004553], [8.259286, 1.653102, 1.656299], [6.610857, 0.001355, 3.312401], [8.262012, 1.652946, 4.963798], [6.610857, 0.001355, 6.614953], [8.262012, 1.652946, 8.266108], [6.610857, 0.001355, 9.917504], [8.259286, 1.653102, 11.573606], [6.610857, 3.309204, 0.004553], [8.262012, 4.960601, 1.656143], [6.610857, 3.30674, 3.309937], [8.263084, 4.959528, 4.962726], [6.610857, 3.305924, 6.614953], [8.263084, 4.959528, 8.26718], [6.610857, 3.30674, 9.919969], [8.262012, 4.960601, 11.573762], [6.610857, 6.611755, 0.004553], [8.262012, 8.26291, 1.656143], [6.610857, 6.611755, 3.309121], [8.263084, 8.263982, 4.962726], [6.610857, 6.611755, 6.614953], [8.263084, 8.263982, 8.26718], [6.610857, 6.611755, 9.920785], [8.262012, 8.26291, 11.573762], [6.610857, 9.914307, 0.004553], [8.259286, 11.570409, 1.656299], [6.610857, 9.916771, 3.309937], [8.262012, 11.570565, 4.963798], [6.610857, 9.917587, 6.614953], [8.262012, 11.570565, 8.266108], [6.610857, 9.916771, 9.919969], [8.259286, 11.570409, 11.573606], [9.915007, 0.001355, 0.004553], [11.53605, 1.686562, 1.68976], [9.910858, 0.001355, 3.314952], [11.569511, 1.653102, 4.966524], [9.913409, 0.001355, 6.614953], [11.569511, 1.653102, 8.263381], [9.910858, 0.001355, 9.914954], [11.53605, 1.686562, 11.540146], [9.910858, 3.311754, 0.004553], [11.569511, 4.963327, 1.656299], [9.909679, 3.312934, 3.316131], [11.569667, 4.960601, 4.963798], [9.915873, 3.30674, 6.614953], [11.569667, 4.960601, 8.266108], [9.909679, 3.312934, 9.913774], [11.569511, 4.963327, 11.573606], [9.913409, 6.611755, 0.004553], [11.569511, 8.260184, 1.656299], [9.915873, 6.611755, 3.309937], [11.569667, 8.26291, 4.963798], [9.916689, 6.611755, 6.614953], [11.569667, 8.26291, 8.266108], [9.915873, 6.611755, 9.919969], [11.569511, 8.260184, 11.573606], [9.910858, 9.911756, 0.004553], [11.53605, 11.536949, 1.68976], [9.909679, 9.910577, 3.316131], [11.569511, 11.570409, 4.966524], [9.915873, 9.916771, 6.614953], [11.569511, 11.570409, 8.263381], [9.909679, 9.910577, 9.913774], [11.53605, 11.536949, 11.540146]]}, "relaxed_by_dft_angstrom": {"symbols": ["Zr", "Ta", "Ta", "Ta", "Ta", "Ta", "Ta", "Ta", "Ta", "Ta", "Ta", "Ta", "Ta", "Ta", "Ta", "Ta", "Ta", "Ta", "Ta", "Ta", "Ta", "Ta", "Ta", "Ta", "Ta", "Ta", "Ta", "Ta", "Ta", "Ta", "Ta", "Ta", "Ta", "Ta", "Ta", "Ta", "Ta", "Ta", "Ta", "Ta", "Ta", "Ta", "Ta", "Ta", "Ta", "Ta", "Ta", "Ta", "Ta", "Ta", "Ta", "Ta", "Ta", "Ta", "Ta", "Ta", "Ta", "Ta", "Ta", "Ta", "Ta", "Ta", "Ta", "Ta", "Ta", "Ta", "Ta", "Ta", "Ta", "Ta", "Ta", "Ta", "Ta", "Ta", "Ta", "Ta", "Ta", "Ta", "Ta", "Ta", "Ta", "Ta", "Ta", "Ta", "Ta", "Ta", "Ta", "Ta", "Ta", "Ta", "Ta", "Ta", "Ta", "Ta", "Ta", "Ta", "Ta", "Ta", "Ta", "Ta", "Ta", "Ta", "Ta", "Ta", "Ta", "Ta", "Ta", "Ta", "Ta", "Ta", "Ta", "Ta", "Ta", "Ta", "Ta", "Ta", "Ta", "Ta", "Ta", "Ta", "Ta", "Ta", "Ta", "Ta", "Ta", "Ta", "Ta", "Ta"], "cell": [[13.2208, 0.0, 0.0], [0.0, 13.2208, 0.0], [0.0, 0.0, 13.2208]], "positions": [[0.000457, 0.001355, 0.004553], [1.685664, 1.686562, 1.68976], [0.000457, 0.001355, 3.310803], [1.652204, 1.653102, 4.966524], [0.000457, 0.001355, 6.614953], [1.652204, 1.653102, 8.263381], [0.000457, 0.001355, 9.919102], [1.685664, 1.686562, 11.540146], [0.000457, 3.307606, 0.004553], [1.652204, 4.963327, 1.656299], [0.000457, 3.311754, 3.314952], [1.652048, 4.9606, 4.963798], [0.000457, 3.309204, 6.614953], [1.652048, 4.9606, 8.266108], [0.000457, 3.311754, 9.914954], [1.652204, 4.963327, 11.573606], [0.000457, 6.611755, 0.004553], [1.652204, 8.260184, 1.656299], [0.000457, 6.611755, 3.312401], [1.652048, 8.26291, 4.963798], [0.000457, 6.611755, 6.614953], [1.652048, 8.26291, 8.266108], [0.000457, 6.611755, 9.917504], [1.652204, 8.260184, 11.573606], [0.000457, 9.915905, 0.004553], [1.685664, 11.536948, 1.68976], [0.000457, 9.911756, 3.314952], [1.652204, 11.570409, 4.966524], [0.000457, 9.914307, 6.614953], [1.652204, 11.570409, 8.263381], [0.000457, 9.911756, 9.914954], [1.685664, 11.536948, 11.540146], [3.306708, 0.001355, 0.004553], [4.962429, 1.653102, 1.656299], [3.310856, 0.001355, 3.314952], [4.959702, 1.652946, 4.963798], [3.308306, 0.001355, 6.614953], [4.959702, 1.652946, 8.266108], [3.310856, 0.001355, 9.914954], [4.962429, 1.653102, 11.573606], [3.310856, 3.311754, 0.004553], [4.959702, 4.9606, 1.656143], [3.312036, 3.312934, 3.316131], [4.95863, 4.959528, 4.962726], [3.305841, 3.306739, 6.614953], [4.95863, 4.959528, 8.26718], [3.312036, 3.312934, 9.913774], [4.959702, 4.9606, 11.573762], [3.308306, 6.611755, 0.004553], [4.959702, 8.26291, 1.656143], [3.305841, 6.611755, 3.309937], [4.95863, 8.263982, 4.962726], [3.305026, 6.611755, 6.614953], [4.95863, 8.263982, 8.26718], [3.305841, 6.611755, 9.919969], [4.959702, 8.26291, 11.573762], [3.310856, 9.911756, 0.004553], [4.962429, 11.570409, 1.656299], [3.312036, 9.910577, 3.316131], [4.959702, 11.570565, 4.963798], [3.305841, 9.916771, 6.614953], [4.959702, 11.570565, 8.266108], [3.312036, 9.910577, 9.913774], [4.962429, 11.570409, 11.573606], [6.610857, 0.001355, 0.004553], [8.259286, 1.653102, 1.656299], [6.610857, 0.001355, 3.312401], [8.262012, 1.652946, 4.963798], [6.610857, 0.001355, 6.614953], [8.262012, 1.652946, 8.266108], [6.610857, 0.001355, 9.917504], [8.259286, 1.653102, 11.573606], [6.610857, 3.309204, 0.004553], [8.262012, 4.9606, 1.656143], [6.610857, 3.306739, 3.309937], [8.263084, 4.959528, 4.962726], [6.610857, 3.305924, 6.614953], [8.263084, 4.959528, 8.26718], [6.610857, 3.306739, 9.919969], [8.262012, 4.9606, 11.573762], [6.610857, 6.611755, 0.004553], [8.262012, 8.26291, 1.656143], [6.610857, 6.611755, 3.309121], [8.263084, 8.263982, 4.962726], [6.610857, 6.611755, 6.614953], [8.263084, 8.263982, 8.26718], [6.610857, 6.611755, 9.920784], [8.262012, 8.26291, 11.573762], [6.610857, 9.914307, 0.004553], [8.259286, 11.570409, 1.656299], [6.610857, 9.916771, 3.309937], [8.262012, 11.570565, 4.963798], [6.610857, 9.917587, 6.614953], [8.262012, 11.570565, 8.266108], [6.610857, 9.916771, 9.919969], [8.259286, 11.570409, 11.573606], [9.915007, 0.001355, 0.004553], [11.53605, 1.686562, 1.68976], [9.910858, 0.001355, 3.314952], [11.569511, 1.653102, 4.966524], [9.913409, 0.001355, 6.614953], [11.569511, 1.653102, 8.263381], [9.910858, 0.001355, 9.914954], [11.53605, 1.686562, 11.540146], [9.910858, 3.311754, 0.004553], [11.569511, 4.963327, 1.656299], [9.909679, 3.312934, 3.316131], [11.569667, 4.9606, 4.963798], [9.915873, 3.306739, 6.614953], [11.569667, 4.9606, 8.266108], [9.909679, 3.312934, 9.913774], [11.569511, 4.963327, 11.573606], [9.913409, 6.611755, 0.004553], [11.569511, 8.260184, 1.656299], [9.915873, 6.611755, 3.309937], [11.569667, 8.26291, 4.963798], [9.916689, 6.611755, 6.614953], [11.569667, 8.26291, 8.266108], [9.915873, 6.611755, 9.919969], [11.569511, 8.260184, 11.573606], [9.910858, 9.911756, 0.004553], [11.53605, 11.536948, 1.68976], [9.909679, 9.910577, 3.316131], [11.569511, 11.570409, 4.966524], [9.915873, 9.916771, 6.614953], [11.569511, 11.570409, 8.263381], [9.909679, 9.910577, 9.913774], [11.53605, 11.536948, 11.540146]]}}, {"cell": "clean Σ11(332) tilt boundary", "k_mesh": [4, 6, 1], "energy_eV": -795537.3763485311, "stress_GPa": [[-1.1712, 0.0, -0.0], [0.0, -0.2354, -0.0], [-0.0, -0.0, 0.5971]], "total_site_moment_bohr_magnetons": 0.0, "start_made_by": "relaxation in the learned potential PET-OMat", "start_angstrom": {"symbols": ["Ta", "Ta", "Ta", "Ta", "Ta", "Ta", "Ta", "Ta", "Ta", "Ta", "Ta", "Ta", "Ta", "Ta", "Ta", "Ta", "Ta", "Ta", "Ta", "Ta", "Ta", "Ta", "Ta", "Ta", "Ta", "Ta", "Ta", "Ta", "Ta", "Ta", "Ta", "Ta", "Ta", "Ta", "Ta", "Ta", "Ta", "Ta", "Ta", "Ta", "Ta", "Ta", "Ta", "Ta", "Ta", "Ta", "Ta", "Ta", "Ta", "Ta", "Ta", "Ta", "Ta", "Ta", "Ta", "Ta", "Ta", "Ta", "Ta", "Ta", "Ta", "Ta", "Ta", "Ta", "Ta", "Ta", "Ta", "Ta", "Ta", "Ta", "Ta", "Ta", "Ta", "Ta", "Ta", "Ta", "Ta", "Ta", "Ta", "Ta"], "cell": [[9.348517, -0.0, 0.0], [0.0, 5.481054, 0.0], [0.0, 0.0, 28.438871]], "positions": [[5.85317, 3.288017, 21.998238], [8.190299, 1.697845, 22.157247], [5.85317, 0.303761, 23.309575], [8.190299, 4.204985, 23.75922], [5.85317, 2.772866, 24.645534], [8.190299, 1.244891, 25.220324], [5.85317, 5.255271, 26.006333], [8.190299, 3.755041, 26.669525], [5.85317, 2.259734, 27.398179], [8.190299, 0.774273, 28.089296], [1.178911, 4.753083, 0.368578], [3.51604, 3.267622, 1.059695], [1.178911, 1.772315, 1.788349], [3.51604, 0.272085, 2.45154], [1.178911, 4.282465, 3.23755], [3.51604, 2.75449, 3.81234], [1.178911, 1.322371, 4.698653], [3.51604, 5.223596, 5.148298], [1.178911, 3.829511, 6.300626], [3.51604, 2.239339, 6.459635], [5.85317, 0.54749, 20.679071], [3.51604, 4.438372, 20.520062], [5.85317, 3.044288, 19.367734], [3.51604, 1.464458, 18.918089], [5.85317, 0.032339, 18.031776], [3.51604, 3.985418, 17.456985], [5.85317, 2.514744, 16.670976], [3.51604, 1.014514, 16.007784], [5.85317, 5.000261, 15.27913], [3.51604, 3.5148, 14.588013], [5.85317, 2.012556, 13.86986], [3.51604, 0.527095, 13.178743], [5.85317, 4.512842, 12.450089], [3.51604, 3.012612, 11.786898], [5.85317, 1.541938, 11.000888], [3.51604, 5.495017, 10.426098], [5.85317, 4.062898, 9.539785], [3.51604, 2.483068, 9.09014], [5.85317, 1.088984, 7.937812], [3.51604, 4.979866, 7.778803], [1.178911, 3.288017, 21.998238], [3.51604, 1.697845, 22.157247], [1.178911, 0.303761, 23.309575], [3.51604, 4.204985, 23.75922], [1.178911, 2.772866, 24.645534], [3.51604, 1.244891, 25.220324], [1.178911, 5.255271, 26.006333], [3.51604, 3.755041, 26.669525], [1.178911, 2.259734, 27.398179], [3.51604, 0.774273, 28.089296], [5.85317, 4.753083, 0.368578], [8.190299, 3.267622, 1.059695], [5.85317, 1.772315, 1.788349], [8.190299, 0.272085, 2.45154], [5.85317, 4.282465, 3.23755], [8.190299, 2.75449, 3.81234], [5.85317, 1.322371, 4.698653], [8.190299, 5.223596, 5.148298], [5.85317, 3.829511, 6.300626], [8.190299, 2.239339, 6.459635], [1.178911, 0.54749, 20.679071], [8.190299, 4.438372, 20.520062], [1.178911, 3.044288, 19.367734], [8.190299, 1.464458, 18.918089], [1.178911, 0.032339, 18.031776], [8.190299, 3.985418, 17.456985], [1.178911, 2.514744, 16.670976], [8.190299, 1.014514, 16.007784], [1.178911, 5.000261, 15.27913], [8.190299, 3.5148, 14.588013], [1.178911, 2.012556, 13.86986], [8.190299, 0.527095, 13.178743], [1.178911, 4.512842, 12.450089], [8.190299, 3.012612, 11.786898], [1.178911, 1.541938, 11.000888], [8.190299, 5.495017, 10.426098], [1.178911, 4.062898, 9.539785], [8.190299, 2.483068, 9.09014], [1.178911, 1.088984, 7.937812], [8.190299, 4.979866, 7.778803]]}, "relaxed_by_dft_angstrom": {"symbols": ["Ta", "Ta", "Ta", "Ta", "Ta", "Ta", "Ta", "Ta", "Ta", "Ta", "Ta", "Ta", "Ta", "Ta", "Ta", "Ta", "Ta", "Ta", "Ta", "Ta", "Ta", "Ta", "Ta", "Ta", "Ta", "Ta", "Ta", "Ta", "Ta", "Ta", "Ta", "Ta", "Ta", "Ta", "Ta", "Ta", "Ta", "Ta", "Ta", "Ta", "Ta", "Ta", "Ta", "Ta", "Ta", "Ta", "Ta", "Ta", "Ta", "Ta", "Ta", "Ta", "Ta", "Ta", "Ta", "Ta", "Ta", "Ta", "Ta", "Ta", "Ta", "Ta", "Ta", "Ta", "Ta", "Ta", "Ta", "Ta", "Ta", "Ta", "Ta", "Ta", "Ta", "Ta", "Ta", "Ta", "Ta", "Ta", "Ta", "Ta"], "cell": [[9.348517, 0.0, 0.0], [0.0, 5.481054, 0.0], [0.0, 0.0, 28.438871]], "positions": [[5.85317, 3.276907, 22.007312], [8.190299, 1.690925, 22.125969], [5.85317, 0.286751, 23.280063], [8.190299, 4.209502, 23.778379], [5.85317, 2.76092, 24.634595], [8.190299, 1.24872, 25.24678], [5.85317, 5.25203, 25.992654], [8.190299, 3.761861, 26.69059], [5.85317, 2.259478, 27.392755], [8.190299, 0.776285, 28.102519], [1.178911, 4.751072, 0.355355], [3.51604, 3.267878, 1.065118], [1.178911, 1.765496, 1.767283], [3.51604, 0.275326, 2.46522], [1.178911, 4.278636, 3.211094], [3.51604, 2.766436, 3.823278], [1.178911, 1.317854, 4.679494], [3.51604, 5.240605, 5.17781], [1.178911, 3.836431, 6.331905], [3.51604, 2.250449, 6.450561], [5.85317, 0.53638, 20.669997], [3.51604, 4.431452, 20.55134], [5.85317, 3.027278, 19.397246], [3.51604, 1.468975, 18.89893], [5.85317, 0.020393, 18.042714], [3.51604, 3.989247, 17.430529], [5.85317, 2.511503, 16.684655], [3.51604, 1.021334, 15.986719], [5.85317, 5.000005, 15.284554], [3.51604, 3.516812, 14.57479], [5.85317, 2.010545, 13.883083], [3.51604, 0.527351, 13.17332], [5.85317, 4.506023, 12.471155], [3.51604, 3.015853, 11.773218], [5.85317, 1.538109, 11.027344], [3.51604, 5.506963, 10.41516], [5.85317, 4.058381, 9.558944], [3.51604, 2.500078, 9.060628], [5.85317, 1.095904, 7.906533], [3.51604, 4.990976, 7.787877], [1.178911, 3.276907, 22.007312], [3.51604, 1.690925, 22.125969], [1.178911, 0.286751, 23.280063], [3.51604, 4.209502, 23.778379], [1.178911, 2.76092, 24.634595], [3.51604, 1.24872, 25.24678], [1.178911, 5.25203, 25.992654], [3.51604, 3.761861, 26.69059], [1.178911, 2.259478, 27.392755], [3.51604, 0.776285, 28.102519], [5.85317, 4.751072, 0.355355], [8.190299, 3.267878, 1.065118], [5.85317, 1.765496, 1.767283], [8.190299, 0.275326, 2.46522], [5.85317, 4.278636, 3.211094], [8.190299, 2.766436, 3.823278], [5.85317, 1.317854, 4.679494], [8.190299, 5.240605, 5.17781], [5.85317, 3.836431, 6.331905], [8.190299, 2.250449, 6.450561], [1.178911, 0.53638, 20.669997], [8.190299, 4.431452, 20.55134], [1.178911, 3.027278, 19.397246], [8.190299, 1.468975, 18.89893], [1.178911, 0.020393, 18.042714], [8.190299, 3.989247, 17.430529], [1.178911, 2.511503, 16.684655], [8.190299, 1.021334, 15.986719], [1.178911, 5.000005, 15.284554], [8.190299, 3.516812, 14.57479], [1.178911, 2.010545, 13.883083], [8.190299, 0.527351, 13.17332], [1.178911, 4.506023, 12.471155], [8.190299, 3.015853, 11.773218], [1.178911, 1.538109, 11.027344], [8.190299, 5.506963, 10.41516], [1.178911, 4.058381, 9.558944], [8.190299, 2.500078, 9.060628], [1.178911, 1.095904, 7.906533], [8.190299, 4.990976, 7.787877]]}}, {"cell": "Σ11(332) tilt boundary with one Zr", "site": "in place of one Ta, with the grains slid, 16 neighbours at 2.89–3.78 Å and the next at 4.46", "energy_from_the_grain_eV": -0.64, "k_mesh": [4, 6, 1], "energy_eV": -789788.1331297602, "stress_GPa": [[-1.6416, -0.0, -0.0], [-0.0, -0.7564, 0.1662], [-0.0, 0.1662, -0.1174]], "total_site_moment_bohr_magnetons": 0.0, "start_made_by": "relaxation in the learned potential PET-OMat", "start_angstrom": {"symbols": ["Ta", "Ta", "Ta", "Ta", "Ta", "Ta", "Ta", "Ta", "Ta", "Ta", "Ta", "Ta", "Ta", "Ta", "Ta", "Ta", "Ta", "Ta", "Ta", "Ta", "Ta", "Ta", "Ta", "Ta", "Ta", "Ta", "Ta", "Ta", "Ta", "Ta", "Ta", "Ta", "Ta", "Ta", "Ta", "Ta", "Ta", "Ta", "Ta", "Ta", "Ta", "Ta", "Ta", "Ta", "Ta", "Ta", "Ta", "Ta", "Ta", "Ta", "Ta", "Ta", "Ta", "Ta", "Ta", "Ta", "Ta", "Ta", "Ta", "Ta", "Ta", "Ta", "Ta", "Ta", "Ta", "Ta", "Ta", "Ta", "Ta", "Ta", "Ta", "Ta", "Ta", "Ta", "Zr", "Ta", "Ta", "Ta", "Ta", "Ta"], "cell": [[9.348517, 0.0, 0.0], [0.0, 5.481054, 0.0], [0.0, 0.0, 28.438871]], "positions": [[5.856869, 2.970433, 22.258162], [8.193612, 1.403683, 21.730162], [5.856869, 0.488569, 23.527797], [8.193864, 4.397797, 23.334463], [5.856869, 3.316757, 24.865687], [8.193934, 1.742313, 24.9766], [5.856869, 5.856283, 26.166497], [8.193827, 4.279926, 26.601676], [5.856869, 2.850219, 27.502413], [8.193483, 1.316572, 28.067782], [1.18261, 5.332832, 0.405933], [3.520428, 3.832911, 1.070498], [1.18261, 2.337371, 1.778973], [3.520674, 0.861013, 2.501241], [1.18261, 4.836239, 3.174863], [3.522461, 3.370937, 3.907444], [1.18261, 1.856753, 4.5872], [3.521891, 5.869926, 5.326496], [1.18261, 4.375238, 6.069532], [3.518971, 2.874039, 6.658475], [5.856869, -0.045705, 20.896852], [3.520304, 3.918024, 20.341064], [5.856869, 2.428219, 19.571849], [3.520578, 0.949865, 18.852174], [5.856869, -0.566463, 18.158026], [3.522135, 3.442738, 17.431711], [5.856869, 1.930913, 16.751573], [3.522163, 0.450645, 16.033217], [5.856869, 4.432255, 15.323608], [3.519779, 2.927459, 14.665172], [5.856869, 1.452673, 13.871168], [3.516149, -0.091407, 13.311711], [5.856869, 3.967264, 12.391706], [3.563006, 2.363297, 11.994699], [5.856869, 0.989284, 10.712795], [3.514053, 4.874168, 10.662461], [5.856869, 3.916404, 9.037654], [3.557469, 2.33021, 9.302567], [5.856869, 1.410778, 7.471852], [3.518494, 5.34365, 8.03658], [1.18261, 2.969774, 22.258981], [3.520126, 1.403683, 21.730162], [1.18261, 0.488096, 23.528167], [3.519873, 4.397797, 23.334463], [1.18261, 3.316584, 24.865936], [3.519803, 1.742313, 24.9766], [1.18261, 5.855927, 26.166514], [3.51991, 4.279926, 26.601676], [1.18261, 2.849637, 27.502105], [3.520254, 1.316572, 28.067782], [5.856869, 5.333513, 0.406798], [8.193309, 3.832911, 1.070498], [5.856869, 2.338098, 1.781598], [8.193063, 0.861013, 2.501241], [5.856869, 4.837815, 3.179234], [8.191276, 3.370937, 3.907444], [5.856869, 1.856956, 4.599637], [8.191846, 5.869926, 5.326496], [5.856869, 4.378132, 6.077183], [8.194766, 2.874039, 6.658475], [1.18261, -0.046568, 20.897879], [8.193433, 3.918024, 20.341064], [1.18261, 2.427596, 19.574354], [8.193159, 0.949865, 18.852174], [1.18261, -0.568162, 18.162009], [8.191603, 3.442738, 17.431711], [1.18261, 1.930127, 16.763488], [8.191575, 0.450645, 16.033217], [1.18261, 4.428572, 15.328024], [8.193958, 2.927459, 14.665172], [1.18261, 1.459764, 13.908231], [8.197589, -0.091407, 13.311711], [1.18261, 3.939076, 12.428653], [8.150731, 2.363297, 11.994699], [1.18261, 1.073893, 10.719076], [8.199684, 4.874168, 10.662461], [1.18261, 3.899158, 8.985252], [8.156269, 2.33021, 9.302567], [1.18261, 1.418501, 7.437156], [8.195243, 5.34365, 8.03658]]}, "relaxed_by_dft_angstrom": {"symbols": ["Ta", "Ta", "Ta", "Ta", "Ta", "Ta", "Ta", "Ta", "Ta", "Ta", "Ta", "Ta", "Ta", "Ta", "Ta", "Ta", "Ta", "Ta", "Ta", "Ta", "Ta", "Ta", "Ta", "Ta", "Ta", "Ta", "Ta", "Ta", "Ta", "Ta", "Ta", "Ta", "Ta", "Ta", "Ta", "Ta", "Ta", "Ta", "Ta", "Ta", "Ta", "Ta", "Ta", "Ta", "Ta", "Ta", "Ta", "Ta", "Ta", "Ta", "Ta", "Ta", "Ta", "Ta", "Ta", "Ta", "Ta", "Ta", "Ta", "Ta", "Ta", "Ta", "Ta", "Ta", "Ta", "Ta", "Ta", "Ta", "Ta", "Ta", "Ta", "Ta", "Ta", "Ta", "Zr", "Ta", "Ta", "Ta", "Ta", "Ta"], "cell": [[9.348517, 0.0, 0.0], [0.0, 5.481054, 0.0], [0.0, 0.0, 28.438871]], "positions": [[5.856869, 2.980672, 22.262823], [8.193938, 1.424127, 21.747912], [5.856869, 0.501564, 23.540649], [8.193834, 4.399737, 23.369035], [5.856869, 3.284781, 24.86511], [8.193717, 1.704833, 24.962848], [5.856869, 5.809569, 26.145807], [8.193934, 4.255833, 26.601951], [5.856869, 2.818326, 27.482437], [8.193895, 1.308957, 28.084922], [1.18261, 5.317835, 0.399206], [3.520155, 3.834042, 1.08846], [1.18261, 2.33504, 1.789717], [3.519946, 0.85574, 2.501036], [1.18261, 4.831177, 3.188341], [3.522125, 3.347818, 3.899199], [1.18261, 1.845499, 4.592998], [3.523108, 5.836808, 5.296823], [1.18261, 4.35036, 6.024009], [3.52141, 2.844595, 6.66501], [5.856869, -0.032382, 20.911468], [3.519568, 3.938078, 20.289591], [5.856869, 2.450797, 19.550138], [3.519277, 0.957407, 18.853027], [5.856869, -0.545336, 18.154677], [3.521175, 3.448938, 17.449653], [5.856869, 1.94266, 16.756347], [3.522416, 0.46063, 16.048653], [5.856869, 4.439082, 15.339841], [3.521351, 2.948738, 14.663781], [5.856869, 1.476363, 13.897768], [3.526374, -0.047627, 13.298395], [5.856869, 4.010774, 12.391127], [3.561655, 2.4199, 11.975907], [5.856869, 1.03975, 10.714924], [3.527245, 4.899091, 10.660145], [5.856869, 3.894403, 9.079144], [3.546932, 2.297268, 9.311917], [5.856869, 1.381999, 7.48575], [3.52316, 5.312047, 8.02902], [1.18261, 2.980294, 22.263437], [3.5198, 1.424127, 21.747912], [1.18261, 0.502188, 23.540352], [3.519904, 4.399737, 23.369035], [1.18261, 3.283666, 24.865104], [3.52002, 1.704833, 24.962848], [1.18261, 5.810542, 26.144862], [3.519803, 4.255833, 26.601951], [1.18261, 2.817236, 27.481085], [3.519842, 1.308957, 28.084922], [5.856869, 5.318604, 0.399799], [8.193582, 3.834042, 1.08846], [5.856869, 2.334069, 1.793025], [8.193792, 0.85574, 2.501036], [5.856869, 4.831958, 3.192458], [8.191612, 3.347818, 3.899199], [5.856869, 1.844981, 4.601371], [8.19063, 5.836808, 5.296823], [5.856869, 4.346688, 6.034035], [8.192328, 2.844595, 6.66501], [1.18261, -0.032776, 20.910917], [8.194169, 3.938078, 20.289591], [1.18261, 2.451603, 19.550549], [8.19446, 0.957407, 18.853027], [1.18261, -0.546409, 18.154947], [8.192562, 3.448938, 17.449653], [1.18261, 1.942061, 16.758195], [8.191322, 0.46063, 16.048653], [1.18261, 4.441682, 15.33732], [8.192387, 2.948738, 14.663781], [1.18261, 1.484717, 13.90899], [8.187364, -0.047627, 13.298395], [1.18261, 3.999249, 12.409078], [8.152082, 2.4199, 11.975907], [1.18261, 1.099733, 10.7062], [8.186493, 4.899091, 10.660145], [1.18261, 3.905192, 9.021168], [8.166806, 2.297268, 9.311917], [1.18261, 1.396207, 7.46706], [8.190578, 5.312047, 8.02902]]}}, {"cell": "clean Σ5(310) tilt boundary", "k_mesh": [3, 3, 2], "energy_eV": -1073966.1591123475, "stress_GPa": [[4.445, -0.6152, -0.0], [-0.6152, 2.4712, -0.0], [-0.0, -0.0, -0.3537]], "total_site_moment_bohr_magnetons": 0.0, "start_made_by": "relaxation in the learned potential PET-OMat", "start_angstrom": {"symbols": ["Ta", "Ta", "Ta", "Ta", "Ta", "Ta", "Ta", "Ta", "Ta", "Ta", "Ta", "Ta", "Ta", "Ta", "Ta", "Ta", "Ta", "Ta", "Ta", "Ta", "Ta", "Ta", "Ta", "Ta", "Ta", "Ta", "Ta", "Ta", "Ta", "Ta", "Ta", "Ta", "Ta", "Ta", "Ta", "Ta", "Ta", "Ta", "Ta", "Ta", "Ta", "Ta", "Ta", "Ta", "Ta", "Ta", "Ta", "Ta", "Ta", "Ta", "Ta", "Ta", "Ta", "Ta", "Ta", "Ta", "Ta", "Ta", "Ta", "Ta", "Ta", "Ta", "Ta", "Ta", "Ta", "Ta", "Ta", "Ta", "Ta", "Ta", "Ta", "Ta", "Ta", "Ta", "Ta", "Ta", "Ta", "Ta", "Ta", "Ta", "Ta", "Ta", "Ta", "Ta", "Ta", "Ta", "Ta", "Ta", "Ta", "Ta", "Ta", "Ta", "Ta", "Ta", "Ta", "Ta", "Ta", "Ta", "Ta", "Ta", "Ta", "Ta", "Ta", "Ta", "Ta", "Ta", "Ta", "Ta"], "cell": [[9.9156, 0.0, 0.0], [0.0, 10.45196, 0.0], [0.0, 0.0, 19.384134]], "positions": [[1.905677, 3.169323, 15.113275], [3.270764, 1.072866, 16.340495], [3.306898, 4.195458, 17.277204], [1.675744, 2.128927, 18.342843], [9.922451, 0.007897, 19.390489], [3.295758, 3.112848, 1.054], [1.664604, 1.046316, 2.11964], [1.700738, 4.168909, 3.056348], [3.065825, 2.072451, 4.283569], [1.079377, 0.556333, 13.975636], [4.097064, 3.685856, 12.748415], [2.480598, 1.582468, 11.811707], [2.502044, 4.741917, 10.746067], [0.833151, 2.620887, 9.698422], [2.469458, 0.499858, 8.650776], [2.490904, 3.659306, 7.585136], [0.874438, 1.555919, 6.648428], [3.892125, 4.685441, 5.421208], [3.558277, 8.395303, 15.113275], [4.923364, 6.298846, 16.340495], [4.959498, 9.421438, 17.277204], [3.328344, 7.354907, 18.342843], [1.659451, 5.233877, 19.390489], [4.948358, 8.338828, 1.054], [3.317204, 6.272296, 2.11964], [3.353338, 9.394889, 3.056348], [4.718425, 7.298431, 4.283569], [2.731977, 5.782313, 13.975636], [5.749664, 8.911836, 12.748415], [4.133198, 6.808448, 11.811707], [4.154644, 9.967897, 10.746067], [2.485751, 7.846867, 9.698422], [4.122058, 5.725838, 8.650776], [4.143504, 8.885286, 7.585136], [2.527038, 6.781899, 6.648428], [5.544725, 9.911421, 5.421208], [5.210877, 3.169323, 15.113275], [6.575964, 1.072866, 16.340495], [6.612098, 4.195458, 17.277204], [4.980944, 2.128927, 18.342843], [3.312051, 0.007897, 19.390489], [6.600958, 3.112848, 1.054], [4.969804, 1.046316, 2.11964], [5.005938, 4.168909, 3.056348], [6.371025, 2.072451, 4.283569], [4.384577, 0.556333, 13.975636], [7.402264, 3.685856, 12.748415], [5.785798, 1.582468, 11.811707], [5.807244, 4.741917, 10.746067], [4.138351, 2.620887, 9.698422], [5.774658, 0.499858, 8.650776], [5.796104, 3.659306, 7.585136], [4.179638, 1.555919, 6.648428], [7.197325, 4.685441, 5.421208], [6.863477, 8.395303, 15.113275], [8.228564, 6.298846, 16.340495], [8.264698, 9.421438, 17.277204], [6.633544, 7.354907, 18.342843], [4.964651, 5.233877, 19.390489], [8.253558, 8.338828, 1.054], [6.622404, 6.272296, 2.11964], [6.658538, 9.394889, 3.056348], [8.023625, 7.298431, 4.283569], [6.037177, 5.782313, 13.975636], [9.054864, 8.911836, 12.748415], [7.438398, 6.808448, 11.811707], [7.459844, 9.967897, 10.746067], [5.790951, 7.846867, 9.698422], [7.427258, 5.725838, 8.650776], [7.448704, 8.885286, 7.585136], [5.832238, 6.781899, 6.648428], [8.849925, 9.911421, 5.421208], [8.516077, 3.169323, 15.113275], [9.881164, 1.072866, 16.340495], [9.917298, 4.195458, 17.277204], [8.286144, 2.128927, 18.342843], [6.617251, 0.007897, 19.390489], [9.906158, 3.112848, 1.054], [8.275004, 1.046316, 2.11964], [8.311138, 4.168909, 3.056348], [9.676225, 2.072451, 4.283569], [7.689777, 0.556333, 13.975636], [0.791864, 3.685856, 12.748415], [9.090998, 1.582468, 11.811707], [9.112444, 4.741917, 10.746067], [7.443551, 2.620887, 9.698422], [9.079858, 0.499858, 8.650776], [9.101304, 3.659306, 7.585136], [7.484838, 1.555919, 6.648428], [0.586925, 4.685441, 5.421208], [0.253077, 8.395303, 15.113275], [1.618164, 6.298846, 16.340495], [1.654298, 9.421438, 17.277204], [0.023144, 7.354907, 18.342843], [8.269851, 5.233877, 19.390489], [1.643158, 8.338828, 1.054], [9.927604, 6.272296, 2.11964], [0.048138, 9.394889, 3.056348], [1.413225, 7.298431, 4.283569], [9.342377, 5.782313, 13.975636], [2.444464, 8.911836, 12.748415], [0.827998, 6.808448, 11.811707], [0.849444, 9.967897, 10.746067], [9.096151, 7.846867, 9.698422], [0.816858, 5.725838, 8.650776], [0.838304, 8.885286, 7.585136], [9.137438, 6.781899, 6.648428], [2.239525, 9.911421, 5.421208]]}, "relaxed_by_dft_angstrom": {"symbols": ["Ta", "Ta", "Ta", "Ta", "Ta", "Ta", "Ta", "Ta", "Ta", "Ta", "Ta", "Ta", "Ta", "Ta", "Ta", "Ta", "Ta", "Ta", "Ta", "Ta", "Ta", "Ta", "Ta", "Ta", "Ta", "Ta", "Ta", "Ta", "Ta", "Ta", "Ta", "Ta", "Ta", "Ta", "Ta", "Ta", "Ta", "Ta", "Ta", "Ta", "Ta", "Ta", "Ta", "Ta", "Ta", "Ta", "Ta", "Ta", "Ta", "Ta", "Ta", "Ta", "Ta", "Ta", "Ta", "Ta", "Ta", "Ta", "Ta", "Ta", "Ta", "Ta", "Ta", "Ta", "Ta", "Ta", "Ta", "Ta", "Ta", "Ta", "Ta", "Ta", "Ta", "Ta", "Ta", "Ta", "Ta", "Ta", "Ta", "Ta", "Ta", "Ta", "Ta", "Ta", "Ta", "Ta", "Ta", "Ta", "Ta", "Ta", "Ta", "Ta", "Ta", "Ta", "Ta", "Ta", "Ta", "Ta", "Ta", "Ta", "Ta", "Ta", "Ta", "Ta", "Ta", "Ta", "Ta", "Ta"], "cell": [[9.9156, 0.0, 0.0], [0.0, 10.45196, 0.0], [0.0, 0.0, 19.384134]], "positions": [[1.894236, 3.07881, 15.076923], [3.283706, 1.064273, 16.367725], [3.313852, 4.16955, 17.258926], [1.668382, 2.124021, 18.364263], [9.922451, 0.007897, 19.390489], [3.30312, 3.117753, 1.03258], [1.65765, 1.072225, 2.137918], [1.687796, 4.177501, 3.029118], [3.077266, 2.162964, 4.31992], [1.067936, 0.46582, 14.011987], [4.110006, 3.677263, 12.721185], [2.487552, 1.55656, 11.829985], [2.494682, 4.737011, 10.724647], [0.833151, 2.620887, 9.698422], [2.47682, 0.504763, 8.672196], [2.48395, 3.685215, 7.566859], [0.861496, 1.564511, 6.675658], [3.903566, 4.775954, 5.384856], [3.546836, 8.30479, 15.076923], [4.936306, 6.290253, 16.367725], [4.966452, 9.39553, 17.258926], [3.320982, 7.350001, 18.364263], [1.659451, 5.233877, 19.390489], [4.95572, 8.343733, 1.03258], [3.31025, 6.298205, 2.137918], [3.340396, 9.403481, 3.029118], [4.729866, 7.388944, 4.31992], [2.720536, 5.6918, 14.011987], [5.762606, 8.903243, 12.721185], [4.140152, 6.78254, 11.829985], [4.147282, 9.962991, 10.724647], [2.485751, 7.846867, 9.698422], [4.12942, 5.730743, 8.672196], [4.13655, 8.911195, 7.566859], [2.514096, 6.790491, 6.675658], [5.556166, 10.001934, 5.384856], [5.199436, 3.07881, 15.076923], [6.588906, 1.064273, 16.367725], [6.619052, 4.16955, 17.258926], [4.973582, 2.124021, 18.364263], [3.312051, 0.007897, 19.390489], [6.60832, 3.117753, 1.03258], [4.96285, 1.072225, 2.137918], [4.992996, 4.177501, 3.029118], [6.382466, 2.162964, 4.31992], [4.373136, 0.46582, 14.011987], [7.415206, 3.677263, 12.721185], [5.792752, 1.55656, 11.829985], [5.799882, 4.737011, 10.724647], [4.138351, 2.620887, 9.698422], [5.78202, 0.504763, 8.672196], [5.78915, 3.685215, 7.566859], [4.166696, 1.564511, 6.675658], [7.208766, 4.775954, 5.384856], [6.852036, 8.30479, 15.076923], [8.241506, 6.290253, 16.367725], [8.271652, 9.39553, 17.258926], [6.626182, 7.350001, 18.364263], [4.964651, 5.233877, 19.390489], [8.26092, 8.343733, 1.03258], [6.61545, 6.298205, 2.137918], [6.645596, 9.403481, 3.029118], [8.035066, 7.388944, 4.31992], [6.025736, 5.6918, 14.011987], [9.067806, 8.903243, 12.721185], [7.445352, 6.78254, 11.829985], [7.452482, 9.962991, 10.724647], [5.790951, 7.846867, 9.698422], [7.43462, 5.730743, 8.672196], [7.44175, 8.911195, 7.566859], [5.819296, 6.790491, 6.675658], [8.861366, 10.001934, 5.384856], [8.504636, 3.07881, 15.076923], [9.894106, 1.064273, 16.367725], [9.924252, 4.16955, 17.258926], [8.278782, 2.124021, 18.364263], [6.617251, 0.007897, 19.390489], [9.91352, 3.117753, 1.03258], [8.26805, 1.072225, 2.137918], [8.298196, 4.177501, 3.029118], [9.687666, 2.162964, 4.31992], [7.678336, 0.46582, 14.011987], [0.804806, 3.677263, 12.721185], [9.097952, 1.55656, 11.829985], [9.105082, 4.737011, 10.724647], [7.443551, 2.620887, 9.698422], [9.08722, 0.504763, 8.672196], [9.09435, 3.685215, 7.566859], [7.471896, 1.564511, 6.675658], [0.598366, 4.775954, 5.384856], [0.241636, 8.30479, 15.076923], [1.631106, 6.290253, 16.367725], [1.661252, 9.39553, 17.258926], [0.015782, 7.350001, 18.364263], [8.269851, 5.233877, 19.390489], [1.65052, 8.343733, 1.03258], [9.92065, 6.298205, 2.137918], [0.035196, 9.403481, 3.029118], [1.424666, 7.388944, 4.31992], [9.330936, 5.6918, 14.011987], [2.457406, 8.903243, 12.721185], [0.834952, 6.78254, 11.829985], [0.842082, 9.962991, 10.724647], [9.096151, 7.846867, 9.698422], [0.82422, 5.730743, 8.672196], [0.83135, 8.911195, 7.566859], [9.124496, 6.790491, 6.675658], [2.250966, 10.001934, 5.384856]]}}, {"cell": "Σ5(310) tilt boundary with one Zr", "site": "in place of one Ta, 0.1 Å from site 1, with like sites only 2.94 Å apart, 7 neighbours at 2.69–3.11 Å and the next at 3.37", "energy_from_the_grain_eV": -0.821, "k_mesh": [3, 3, 2], "energy_eV": -1068217.103279054, "stress_GPa": [[3.6323, -0.3912, -0.1803], [-0.3912, 1.6619, -0.1203], [-0.1803, -0.1203, -0.6588]], "total_site_moment_bohr_magnetons": 0.0, "start_made_by": "relaxation in the learned potential PET-OMat", "start_angstrom": {"symbols": ["Ta", "Ta", "Ta", "Ta", "Ta", "Ta", "Ta", "Ta", "Ta", "Ta", "Ta", "Ta", "Ta", "Ta", "Ta", "Ta", "Ta", "Ta", "Ta", "Ta", "Ta", "Ta", "Ta", "Ta", "Ta", "Ta", "Ta", "Ta", "Ta", "Ta", "Ta", "Ta", "Ta", "Ta", "Ta", "Ta", "Ta", "Ta", "Ta", "Ta", "Ta", "Ta", "Ta", "Ta", "Ta", "Ta", "Ta", "Ta", "Ta", "Ta", "Ta", "Ta", "Ta", "Ta", "Ta", "Ta", "Ta", "Ta", "Ta", "Ta", "Ta", "Ta", "Ta", "Ta", "Ta", "Ta", "Ta", "Ta", "Ta", "Ta", "Ta", "Ta", "Ta", "Ta", "Ta", "Ta", "Ta", "Ta", "Ta", "Ta", "Ta", "Ta", "Ta", "Ta", "Ta", "Ta", "Ta", "Ta", "Ta", "Ta", "Ta", "Ta", "Ta", "Ta", "Ta", "Ta", "Ta", "Ta", "Ta", "Zr", "Ta", "Ta", "Ta", "Ta", "Ta", "Ta", "Ta", "Ta"], "cell": [[9.9156, 0.0, 0.0], [0.0, 10.45196, 0.0], [0.0, 0.0, 19.384134]], "positions": [[1.887551, 3.084311, 15.075692], [3.288195, 1.082875, 16.378046], [3.301894, 4.198657, 17.268732], [1.678907, 2.14853, 18.384764], [9.922726, 0.033428, 19.414282], [3.305262, 3.136269, 1.040031], [1.656616, 1.093377, 2.148408], [1.690702, 4.193211, 3.037008], [3.078171, 2.175005, 4.329451], [1.014673, 0.499419, 13.998806], [4.112549, 3.644479, 12.693475], [2.488572, 1.530388, 11.819086], [2.494415, 4.720827, 10.702182], [0.830231, 2.610805, 9.697129], [2.477957, 0.493756, 8.672961], [2.485843, 3.675318, 7.559962], [0.863627, 1.556512, 6.67466], [3.925244, 4.769018, 5.394521], [3.597413, 8.285356, 15.080004], [4.958039, 6.292279, 16.397176], [4.969553, 9.419549, 17.267598], [3.320685, 7.36727, 18.376989], [1.664628, 5.252066, 19.40309], [4.956165, 8.361755, 1.044158], [3.309409, 6.315505, 2.146526], [3.342076, 9.421719, 3.034919], [4.723812, 7.404256, 4.328923], [2.818103, 5.641585, 14.042823], [5.760753, 8.895042, 12.729387], [4.125622, 6.78334, 11.81321], [4.14122, 9.949778, 10.737885], [2.486758, 7.838953, 9.692894], [4.129166, 5.718632, 8.663696], [4.141319, 8.90136, 7.568158], [2.519166, 6.781797, 6.667575], [5.563199, 10.002887, 5.395301], [5.10874, 3.127067, 15.105508], [6.579258, 1.098383, 16.341955], [6.645283, 4.167785, 17.246375], [4.982584, 2.146991, 18.359561], [3.316256, 0.027807, 19.400378], [6.610311, 3.13484, 1.034052], [4.96375, 1.089541, 2.142826], [4.994625, 4.194541, 3.028101], [6.371881, 2.181868, 4.33065], [4.346884, 0.460742, 14.015345], [7.378502, 3.659577, 12.751815], [5.808305, 1.528127, 11.843985], [5.805479, 4.721605, 10.722884], [4.139708, 2.606866, 9.697815], [5.783911, 0.495635, 8.677265], [5.795359, 3.673901, 7.568224], [4.171085, 1.558353, 6.680102], [7.224257, 4.771975, 5.394931], [6.850862, 8.292108, 15.096713], [8.252716, 6.326202, 16.448256], [8.245103, 9.426628, 17.28765], [6.624938, 7.368627, 18.394056], [4.969123, 5.246523, 19.401468], [8.262081, 8.363593, 1.050899], [6.615566, 6.315289, 2.14597], [6.645676, 9.419876, 3.038387], [8.03371, 7.402184, 4.328197], [5.93354, 5.725413, 13.98011], [9.086372, 8.864505, 12.693491], [7.416239, 6.770593, 11.800803], [7.44679, 9.949782, 10.720499], [5.787503, 7.841311, 9.691028], [7.435086, 5.718655, 8.670765], [7.444874, 8.904817, 7.565601], [5.823268, 6.783084, 6.673583], [8.874006, 10.001892, 5.396239], [8.587201, 2.952443, 15.053087], [9.91694, 1.056379, 16.409584], [9.939775, 4.190456, 17.254452], [8.269961, 2.143398, 18.372664], [6.61669, 0.031084, 19.404174], [9.91721, 3.137302, 1.040251], [8.265461, 1.093058, 2.147984], [8.299452, 4.195187, 3.029288], [9.674424, 2.186632, 4.33377], [7.761175, 0.376073, 14.045917], [0.820109, 3.648985, 12.685938], [9.082633, 1.550383, 11.830964], [9.086866, 4.720892, 10.730515], [7.443168, 2.606015, 9.704231], [9.088583, 0.496999, 8.67117], [9.097907, 3.672822, 7.564995], [7.474191, 1.557408, 6.675755], [0.603133, 4.780692, 5.392733], [0.140028, 8.418901, 15.155312], [1.65456, 6.345063, 16.370675], [1.681425, 9.404109, 17.276383], [0.025379, 7.374616, 18.382421], [8.27544, 5.246554, 19.391774], [1.651253, 8.361871, 1.044545], [9.922283, 6.313643, 2.146552], [0.035768, 9.423723, 3.035446], [1.414758, 7.409261, 4.328586], [9.335221, 5.682906, 14.064023], [2.425196, 8.881825, 12.752703], [0.866892, 6.754813, 11.780595], [0.850799, 9.947857, 10.723376], [9.095584, 7.837294, 9.694668], [0.824381, 5.720003, 8.666786], [0.835012, 8.902175, 7.564242], [9.12723, 6.785491, 6.675803], [2.269048, 9.998821, 5.399276]]}, "relaxed_by_dft_angstrom": {"symbols": ["Ta", "Ta", "Ta", "Ta", "Ta", "Ta", "Ta", "Ta", "Ta", "Ta", "Ta", "Ta", "Ta", "Ta", "Ta", "Ta", "Ta", "Ta", "Ta", "Ta", "Ta", "Ta", "Ta", "Ta", "Ta", "Ta", "Ta", "Ta", "Ta", "Ta", "Ta", "Ta", "Ta", "Ta", "Ta", "Ta", "Ta", "Ta", "Ta", "Ta", "Ta", "Ta", "Ta", "Ta", "Ta", "Ta", "Ta", "Ta", "Ta", "Ta", "Ta", "Ta", "Ta", "Ta", "Ta", "Ta", "Ta", "Ta", "Ta", "Ta", "Ta", "Ta", "Ta", "Ta", "Ta", "Ta", "Ta", "Ta", "Ta", "Ta", "Ta", "Ta", "Ta", "Ta", "Ta", "Ta", "Ta", "Ta", "Ta", "Ta", "Ta", "Ta", "Ta", "Ta", "Ta", "Ta", "Ta", "Ta", "Ta", "Ta", "Ta", "Ta", "Ta", "Ta", "Ta", "Ta", "Ta", "Ta", "Ta", "Zr", "Ta", "Ta", "Ta", "Ta", "Ta", "Ta", "Ta", "Ta"], "cell": [[9.9156, 0.0, 0.0], [0.0, 10.45196, 0.0], [0.0, 0.0, 19.384134]], "positions": [[1.907478, 3.075326, 15.096267], [3.329052, 1.09315, 16.413659], [3.303671, 4.227247, 17.287279], [1.705445, 2.159027, 18.394169], [9.946036, 0.047986, 19.416432], [3.31805, 3.145224, 1.051543], [1.691098, 1.103277, 2.144415], [1.745424, 4.186669, 3.1033], [3.224865, 2.094917, 4.274349], [0.928499, 0.543196, 13.94277], [4.09145, 3.617693, 12.671322], [2.440587, 1.536358, 11.798123], [2.459293, 4.713263, 10.694322], [0.797717, 2.610534, 9.687616], [2.447581, 0.480309, 8.682106], [2.437025, 3.690697, 7.535799], [0.844396, 1.54469, 6.686168], [4.023077, 4.716681, 5.407495], [3.678905, 8.246267, 15.072414], [5.009622, 6.272692, 16.409167], [5.007163, 9.42944, 17.273589], [3.348402, 7.37697, 18.36198], [1.701355, 5.261668, 19.40888], [4.993353, 8.368654, 1.063553], [3.312177, 6.330093, 2.164731], [3.356147, 9.434326, 3.041858], [4.743665, 7.411051, 4.328917], [2.847518, 5.632028, 14.020295], [5.732864, 8.896606, 12.760504], [4.082088, 6.804086, 11.789528], [4.110714, 9.943657, 10.753998], [2.460843, 7.824915, 9.691243], [4.097032, 5.704166, 8.646939], [4.117568, 8.881603, 7.57574], [2.525273, 6.759386, 6.625713], [5.436124, 10.066067, 5.381945], [5.032756, 3.171689, 15.120722], [6.571093, 1.114582, 16.301443], [6.703821, 4.175981, 17.200989], [5.023339, 2.164773, 18.347303], [3.349623, 0.033425, 19.393862], [6.642894, 3.14784, 1.018265], [5.018431, 1.066947, 2.11533], [5.012674, 4.220609, 2.99445], [6.300174, 2.209925, 4.325901], [4.239149, 0.481208, 13.993432], [7.297165, 3.608236, 12.807511], [5.790286, 1.498005, 11.855819], [5.786691, 4.710114, 10.73471], [4.115136, 2.598576, 9.693634], [5.770289, 0.485944, 8.669276], [5.806156, 3.649467, 7.585712], [4.126865, 1.588369, 6.713813], [7.239088, 4.752149, 5.415952], [6.890113, 8.292125, 15.114694], [8.32763, 6.363525, 16.501319], [8.244146, 9.452464, 17.313677], [6.651421, 7.387441, 18.408134], [4.995647, 5.262412, 19.395174], [8.271056, 8.375828, 1.069559], [6.650382, 6.323535, 2.139382], [6.700233, 9.415701, 3.105481], [8.176174, 7.323226, 4.279163], [5.819447, 5.777502, 13.910983], [9.060402, 8.83824, 12.673341], [7.360136, 6.781807, 11.782351], [7.414066, 9.939517, 10.712553], [5.75291, 7.840887, 9.682467], [7.404101, 5.702707, 8.685005], [7.395402, 8.92003, 7.541609], [5.806034, 6.768837, 6.683049], [8.977466, 9.947235, 5.413905], [8.692243, 2.912656, 15.049364], [9.950019, 1.021768, 16.424925], [9.982102, 4.194327, 17.273254], [8.288397, 2.154954, 18.358699], [6.643878, 0.042954, 19.407456], [9.954028, 3.142087, 1.056124], [8.264949, 1.111519, 2.164725], [8.312138, 4.205768, 3.034186], [9.693012, 2.189304, 4.332769], [7.811066, 0.365093, 14.02991], [0.811228, 3.648038, 12.71173], [9.047763, 1.5645, 11.811976], [9.058368, 4.709018, 10.760029], [7.417904, 2.589668, 9.709568], [9.054148, 0.483034, 8.656819], [9.073566, 3.653339, 7.576939], [7.480232, 1.534739, 6.633658], [0.470168, 4.841746, 5.37862], [0.105344, 8.462434, 15.152904], [1.645364, 6.361297, 16.340501], [1.727353, 9.400217, 17.261831], [0.072894, 7.395654, 18.390172], [8.308658, 5.25064, 19.388402], [1.687306, 8.376298, 1.032979], [9.978694, 6.288379, 2.123555], [0.051034, 9.450146, 3.003673], [1.338568, 7.438298, 4.326851], [9.190823, 5.695559, 14.046004], [2.37358, 8.869097, 12.799022], [0.852431, 6.735404, 11.802057], [0.82998, 9.936696, 10.732012], [9.069612, 7.824793, 9.694878], [0.811786, 5.709746, 8.664156], [0.845063, 8.877885, 7.581635], [9.080885, 6.813203, 6.715993], [2.280448, 9.980101, 5.420159]]}}, {"cell": "Σ5(310) tilt boundary with one Zr", "site": "in place of one Ta, 0.4 Å from site 2, 13 neighbours at 2.67–3.52 Å and the next at 4.12", "energy_from_the_grain_eV": -0.564, "k_mesh": [3, 3, 2], "energy_eV": -1068216.8475344998, "stress_GPa": [[3.3892, -0.3114, 0.0796], [-0.3114, 1.8317, -0.1233], [0.0796, -0.1233, -0.5741]], "total_site_moment_bohr_magnetons": 0.0, "start_made_by": "relaxation in the learned potential PET-OMat", "start_angstrom": {"symbols": ["Ta", "Ta", "Ta", "Ta", "Ta", "Ta", "Ta", "Ta", "Ta", "Ta", "Ta", "Ta", "Ta", "Ta", "Ta", "Ta", "Zr", "Ta", "Ta", "Ta", "Ta", "Ta", "Ta", "Ta", "Ta", "Ta", "Ta", "Ta", "Ta", "Ta", "Ta", "Ta", "Ta", "Ta", "Ta", "Ta", "Ta", "Ta", "Ta", "Ta", "Ta", "Ta", "Ta", "Ta", "Ta", "Ta", "Ta", "Ta", "Ta", "Ta", "Ta", "Ta", "Ta", "Ta", "Ta", "Ta", "Ta", "Ta", "Ta", "Ta", "Ta", "Ta", "Ta", "Ta", "Ta", "Ta", "Ta", "Ta", "Ta", "Ta", "Ta", "Ta", "Ta", "Ta", "Ta", "Ta", "Ta", "Ta", "Ta", "Ta", "Ta", "Ta", "Ta", "Ta", "Ta", "Ta", "Ta", "Ta", "Ta", "Ta", "Ta", "Ta", "Ta", "Ta", "Ta", "Ta", "Ta", "Ta", "Ta", "Ta", "Ta", "Ta", "Ta", "Ta", "Ta", "Ta", "Ta", "Ta"], "cell": [[9.9156, 0.0, 0.0], [0.0, 10.45196, 0.0], [0.0, 0.0, 19.384134]], "positions": [[1.893538, 3.083876, 15.08978], [3.277673, 1.060528, 16.3744], [3.306463, 4.165703, 17.269947], [1.663155, 2.116894, 18.377713], [9.921835, 0.006583, 19.402668], [3.287188, 3.102098, 1.05589], [1.62077, 1.081479, 2.177167], [1.691414, 4.11164, 3.113141], [3.337267, 2.031898, 4.219347], [1.065876, 0.480923, 14.018648], [4.109509, 3.682261, 12.738366], [2.488224, 1.566433, 11.836313], [2.494529, 4.74265, 10.740259], [0.835771, 2.633735, 9.703998], [2.486845, 0.506917, 8.685775], [2.483697, 3.739735, 7.619584], [0.962079, 1.618122, 6.454198], [3.872449, 4.730877, 5.389919], [3.546214, 8.305046, 15.079262], [4.928874, 6.286031, 16.368517], [4.963656, 9.388448, 17.251861], [3.314593, 7.338842, 18.364591], [1.651766, 5.222756, 19.399597], [4.95676, 8.324632, 1.010275], [3.300825, 6.264253, 2.140116], [3.341326, 9.397683, 2.986901], [4.679678, 7.385408, 4.342285], [2.715118, 5.699013, 14.021146], [5.768369, 8.91328, 12.737431], [4.142805, 6.790657, 11.853841], [4.15114, 9.969245, 10.745886], [2.485353, 7.855875, 9.719243], [4.140232, 5.742459, 8.703377], [4.176307, 8.894861, 7.612767], [2.521042, 6.797851, 6.699077], [5.55545, 9.992292, 5.380816], [5.197164, 3.077389, 15.086189], [6.588795, 1.061025, 16.364759], [6.615688, 4.166493, 17.258055], [4.966742, 2.120156, 18.356823], [3.297477, -0.004631, 19.384117], [6.592119, 3.116989, 1.004064], [4.993918, 1.044574, 2.083756], [4.994771, 4.174512, 3.03513], [6.407222, 2.130651, 4.308317], [4.366428, 0.472388, 14.02055], [7.421327, 3.683066, 12.733654], [5.800179, 1.56344, 11.851751], [5.801796, 4.744517, 10.748471], [4.14554, 2.623373, 9.721731], [5.795326, 0.512857, 8.712099], [5.777076, 3.712684, 7.595476], [4.173366, 1.57264, 6.71832], [7.239619, 4.763221, 5.403271], [6.866419, 8.297125, 15.078725], [8.240811, 6.285717, 16.379312], [8.271934, 9.393276, 17.260833], [6.621814, 7.345391, 18.363185], [4.950774, 5.225037, 19.390307], [8.271612, 8.340823, 1.042845], [6.587442, 6.3117, 2.136626], [6.635952, 9.374396, 3.01493], [8.056241, 7.396265, 4.322836], [6.030792, 5.692313, 14.023353], [9.075116, 8.912274, 12.724928], [7.448933, 6.792773, 11.847019], [7.458746, 9.973973, 10.73795], [5.797942, 7.848312, 9.723517], [7.431584, 5.747132, 8.691972], [7.447231, 8.932108, 7.588684], [5.828893, 6.781428, 6.679777], [8.696987, 10.078906, 5.329811], [8.51199, 3.080466, 15.083256], [9.893497, 1.062749, 16.375178], [9.924132, 4.164177, 17.271458], [8.277119, 2.120953, 18.36486], [6.616353, -0.00539, 19.370916], [9.923005, 3.115777, 1.047796], [8.266414, 1.047973, 2.118872], [8.243096, 4.232336, 2.982051], [9.449228, 2.3004, 4.29673], [7.695544, 0.466471, 14.022503], [0.805542, 3.686743, 12.739792], [9.106192, 1.566764, 11.834674], [9.109705, 4.747133, 10.737816], [7.453091, 2.630915, 9.715989], [9.104966, 0.528376, 8.672587], [9.094702, 3.721265, 7.589606], [7.453347, 1.606, 6.718034], [0.473639, 4.882515, 5.376128], [0.240291, 8.313978, 15.083024], [1.625776, 6.288097, 16.374235], [1.657715, 9.390169, 17.268485], [0.012863, 7.345532, 18.376702], [8.267335, 5.231728, 19.390198], [1.629937, 8.335223, 1.042393], [9.938301, 6.28832, 2.149121], [0.046755, 9.399641, 3.083897], [1.493841, 7.345651, 4.29789], [9.324634, 5.705471, 14.021044], [2.457209, 8.914078, 12.731242], [0.838163, 6.792671, 11.843387], [0.848811, 9.977935, 10.719778], [9.104882, 7.871273, 9.704853], [0.819709, 5.75791, 8.699063], [0.831361, 8.961643, 7.5501], [9.118384, 6.841064, 6.708482], [2.489893, 9.839858, 5.436263]]}, "relaxed_by_dft_angstrom": {"symbols": ["Ta", "Ta", "Ta", "Ta", "Ta", "Ta", "Ta", "Ta", "Ta", "Ta", "Ta", "Ta", "Ta", "Ta", "Ta", "Ta", "Zr", "Ta", "Ta", "Ta", "Ta", "Ta", "Ta", "Ta", "Ta", "Ta", "Ta", "Ta", "Ta", "Ta", "Ta", "Ta", "Ta", "Ta", "Ta", "Ta", "Ta", "Ta", "Ta", "Ta", "Ta", "Ta", "Ta", "Ta", "Ta", "Ta", "Ta", "Ta", "Ta", "Ta", "Ta", "Ta", "Ta", "Ta", "Ta", "Ta", "Ta", "Ta", "Ta", "Ta", "Ta", "Ta", "Ta", "Ta", "Ta", "Ta", "Ta", "Ta", "Ta", "Ta", "Ta", "Ta", "Ta", "Ta", "Ta", "Ta", "Ta", "Ta", "Ta", "Ta", "Ta", "Ta", "Ta", "Ta", "Ta", "Ta", "Ta", "Ta", "Ta", "Ta", "Ta", "Ta", "Ta", "Ta", "Ta", "Ta", "Ta", "Ta", "Ta", "Ta", "Ta", "Ta", "Ta", "Ta", "Ta", "Ta", "Ta", "Ta"], "cell": [[9.9156, 0.0, 0.0], [0.0, 10.45196, 0.0], [0.0, 0.0, 19.384134]], "positions": [[2.008503, 3.022988, 15.072069], [3.292875, 1.030745, 16.416955], [3.292715, 4.19177, 17.281715], [1.654796, 2.117752, 18.380715], [9.931172, 0.013355, 19.418633], [3.287185, 3.098716, 1.073486], [1.61094, 1.092074, 2.221655], [1.709917, 4.11372, 3.143892], [3.402619, 2.005009, 4.216144], [1.120769, 0.460372, 14.009537], [4.120731, 3.670279, 12.72145], [2.448192, 1.599966, 11.804636], [2.480964, 4.753665, 10.752566], [0.829063, 2.642984, 9.698493], [2.463737, 0.502182, 8.654163], [2.467787, 3.737952, 7.611505], [0.988716, 1.632459, 6.359141], [3.821337, 4.737052, 5.384993], [3.460644, 8.345178, 15.096053], [4.916782, 6.303378, 16.337688], [4.993488, 9.374601, 17.236916], [3.315211, 7.347894, 18.347726], [1.662244, 5.21262, 19.394402], [4.967594, 8.327669, 1.010933], [3.323604, 6.238832, 2.102668], [3.340328, 9.410802, 2.982777], [4.646363, 7.366054, 4.303695], [2.774274, 5.661461, 14.040586], [5.743446, 8.94572, 12.794335], [4.157447, 6.800115, 11.865447], [4.162518, 9.984908, 10.754803], [2.488985, 7.860539, 9.715809], [4.138119, 5.747966, 8.692508], [4.191738, 8.869233, 7.638305], [2.502255, 6.809652, 6.711816], [5.555155, 9.961053, 5.415348], [5.11638, 3.129279, 15.123171], [6.571313, 1.077434, 16.347196], [6.590772, 4.176843, 17.26887], [4.976309, 2.12897, 18.364631], [3.300741, -0.001874, 19.3949], [6.597911, 3.113896, 1.015512], [5.016262, 1.026675, 2.069088], [5.024047, 4.184848, 3.04815], [6.440257, 2.080485, 4.256376], [4.229555, 0.550598, 13.980971], [7.423089, 3.680109, 12.704394], [5.80225, 1.561617, 11.85536], [5.797676, 4.755406, 10.736137], [4.130395, 2.633864, 9.711735], [5.791391, 0.514773, 8.72058], [5.752486, 3.728902, 7.592275], [4.179865, 1.578769, 6.736697], [7.273189, 4.724839, 5.41481], [6.982874, 8.244029, 15.06785], [8.256704, 6.259713, 16.421381], [8.262795, 9.419419, 17.280713], [6.620526, 7.349356, 18.365862], [4.956181, 5.229123, 19.386912], [8.289973, 8.341652, 1.069488], [6.590507, 6.326267, 2.134276], [6.635376, 9.362254, 3.032695], [8.132069, 7.350815, 4.291645], [6.083342, 5.673791, 14.023471], [9.092263, 8.903259, 12.708934], [7.416109, 6.830493, 11.831576], [7.453891, 9.99204, 10.749226], [5.796, 7.859204, 9.733106], [7.416103, 5.757194, 8.683549], [7.444338, 8.927796, 7.61521], [5.855869, 6.789571, 6.642427], [8.575873, 10.070148, 5.333572], [8.429336, 3.114381, 15.096922], [9.880417, 1.071456, 16.341186], [9.953606, 4.14578, 17.251806], [8.285066, 2.124036, 18.34985], [6.631386, -0.007014, 19.371385], [9.93459, 3.114292, 1.047918], [8.284092, 1.017, 2.1076], [8.249489, 4.258917, 2.969324], [9.354387, 2.275246, 4.284308], [7.74926, 0.433528, 14.036525], [0.773181, 3.714665, 12.793386], [9.120744, 1.576463, 11.839929], [9.118823, 4.757747, 10.747293], [7.458153, 2.63422, 9.713355], [9.118294, 0.537117, 8.637047], [9.099876, 3.706375, 7.611551], [7.399449, 1.641933, 6.727001], [0.424283, 4.845122, 5.388817], [0.171116, 8.363954, 15.118674], [1.608379, 6.30588, 16.353852], [1.631634, 9.404015, 17.292356], [0.028063, 7.348994, 18.392348], [8.274137, 5.228703, 19.389827], [1.627903, 8.340392, 1.069751], [9.975182, 6.270664, 2.132682], [0.092008, 9.400915, 3.15382], [1.601155, 7.245022, 4.245038], [9.200917, 5.776602, 13.991631], [2.462907, 8.909627, 12.699461], [0.845503, 6.786075, 11.85099], [0.845116, 9.988886, 10.700047], [9.106291, 7.882893, 9.7023], [0.819681, 5.754069, 8.7144], [0.828207, 8.954717, 7.51783], [9.092845, 6.828979, 6.734982], [2.556618, 9.777218, 5.454146]]}}, {"cell": "Σ5(310) tilt boundary with one Zr", "site": "in place of one Ta, 0.3 Å from site 3, 14 neighbours at 2.84–3.61 Å and the next at 4.18", "energy_from_the_grain_eV": -0.429, "k_mesh": [3, 3, 2], "energy_eV": -1068216.7130753284, "stress_GPa": [[3.4957, -0.4996, 0.1409], [-0.4996, 1.6434, 0.0606], [0.1409, 0.0606, -0.5103]], "total_site_moment_bohr_magnetons": 0.0, "start_made_by": "relaxation in the learned potential PET-OMat", "start_angstrom": {"symbols": ["Ta", "Ta", "Ta", "Ta", "Ta", "Ta", "Ta", "Ta", "Ta", "Ta", "Ta", "Ta", "Ta", "Ta", "Ta", "Ta", "Ta", "Ta", "Ta", "Ta", "Ta", "Ta", "Ta", "Ta", "Ta", "Ta", "Ta", "Ta", "Ta", "Ta", "Ta", "Ta", "Ta", "Ta", "Ta", "Ta", "Ta", "Ta", "Ta", "Ta", "Ta", "Ta", "Ta", "Ta", "Ta", "Ta", "Ta", "Ta", "Ta", "Ta", "Ta", "Ta", "Ta", "Ta", "Ta", "Ta", "Ta", "Ta", "Ta", "Ta", "Ta", "Ta", "Ta", "Ta", "Ta", "Zr", "Ta", "Ta", "Ta", "Ta", "Ta", "Ta", "Ta", "Ta", "Ta", "Ta", "Ta", "Ta", "Ta", "Ta", "Ta", "Ta", "Ta", "Ta", "Ta", "Ta", "Ta", "Ta", "Ta", "Ta", "Ta", "Ta", "Ta", "Ta", "Ta", "Ta", "Ta", "Ta", "Ta", "Ta", "Ta", "Ta", "Ta", "Ta", "Ta", "Ta", "Ta", "Ta"], "cell": [[9.9156, 0.0, 0.0], [0.0, 10.45196, 0.0], [0.0, 0.0, 19.384134]], "positions": [[1.817317, 3.120003, 15.114711], [3.264624, 1.093952, 16.367195], [3.302768, 4.17576, 17.284034], [1.659198, 2.141726, 18.374413], [9.907603, 0.013568, 19.393395], [3.291218, 3.12994, 1.039795], [1.647876, 1.085626, 2.142261], [1.676891, 4.192653, 3.027227], [3.063536, 2.183414, 4.325112], [1.065679, 0.468965, 14.023643], [4.098296, 3.650542, 12.714724], [2.515792, 1.528188, 11.818527], [2.519843, 4.732121, 10.699205], [0.846243, 2.616778, 9.686812], [2.49212, 0.506036, 8.662209], [2.497926, 3.684573, 7.555772], [0.869259, 1.567835, 6.670843], [3.93636, 4.769208, 5.394519], [3.53396, 8.319728, 15.099253], [4.922684, 6.303735, 16.419052], [4.93068, 9.427524, 17.287123], [3.298955, 7.370258, 18.396953], [1.640717, 5.248475, 19.407181], [4.943557, 8.357459, 1.046385], [3.296028, 6.317513, 2.1516], [3.334351, 9.412962, 3.038587], [4.737992, 7.396368, 4.328698], [2.733604, 5.700071, 14.028562], [5.73003, 8.92257, 12.706936], [4.137795, 6.781385, 11.806048], [4.159384, 9.961149, 10.709403], [2.503261, 7.843207, 9.690086], [4.147628, 5.728423, 8.66815], [4.149863, 8.908466, 7.560883], [2.529743, 6.784199, 6.661528], [5.58136, 9.996329, 5.396029], [5.158615, 3.09411, 15.099223], [6.577758, 1.077365, 16.377872], [6.630674, 4.17493, 17.248085], [4.960227, 2.142222, 18.371667], [3.297431, 0.023767, 19.405557], [6.599077, 3.13158, 1.031911], [4.951479, 1.085899, 2.145127], [4.985209, 4.19291, 3.023644], [6.365172, 2.182332, 4.327779], [4.414327, 0.441694, 14.043605], [7.410953, 3.701171, 12.763667], [5.812021, 1.559894, 11.834283], [5.801978, 4.704302, 10.732866], [4.156599, 2.615951, 9.695544], [5.797927, 0.50437, 8.665602], [5.809578, 3.68099, 7.57095], [4.183396, 1.565686, 6.664268], [7.212912, 4.778022, 5.385226], [6.683526, 8.376316, 15.136927], [8.201238, 6.324032, 16.288761], [8.257226, 9.392897, 17.251017], [6.628509, 7.362373, 18.360384], [4.956439, 5.246397, 19.400004], [8.248245, 8.35319, 1.030151], [6.608214, 6.310985, 2.137002], [6.638383, 9.415405, 3.02868], [8.030979, 7.399502, 4.325551], [5.851211, 5.695389, 14.044592], [9.150865, 8.988163, 12.711226], [7.539187, 6.745874, 12.000334], [7.464966, 9.958778, 10.723804], [5.802644, 7.84691, 9.696663], [7.451581, 5.729881, 8.690417], [7.459613, 8.907729, 7.578688], [5.837688, 6.791217, 6.685034], [8.883794, 9.991201, 5.396304], [8.572496, 2.973791, 15.060157], [9.90051, 1.046122, 16.397189], [9.889534, 4.201769, 17.246269], [8.26449, 2.1332, 18.37319], [6.606245, 0.022552, 19.402973], [9.900534, 3.131691, 1.032565], [8.254634, 1.089086, 2.139313], [8.289765, 4.187906, 3.027642], [9.679965, 2.175577, 4.325209], [7.662335, 0.437469, 14.022652], [0.849782, 3.617371, 12.673104], [9.087549, 1.549659, 11.831975], [9.132481, 4.697622, 10.71346], [7.453102, 2.617528, 9.698762], [9.097149, 0.506278, 8.668518], [9.103041, 3.685924, 7.564102], [7.485506, 1.561975, 6.66498], [0.600878, 4.783571, 5.383792], [0.244758, 8.247074, 15.071826], [1.646151, 6.299509, 16.40017], [1.650946, 9.404459, 17.264376], [-0.017941, 7.358203, 18.354739], [8.256663, 5.244158, 19.387351], [1.636536, 8.355809, 1.041624], [9.907525, 6.311429, 2.140118], [0.024389, 9.421267, 3.023393], [1.395338, 7.41986, 4.332568], [9.603791, 5.503803, 14.145625], [2.467147, 8.901032, 12.717186], [0.847581, 6.781469, 11.82673], [0.863251, 9.964366, 10.713625], [9.13686, 7.850674, 9.692765], [0.842989, 5.729737, 8.666145], [0.848919, 8.904538, 7.560666], [9.132568, 6.788197, 6.680031], [2.257701, 10.012302, 5.391612]]}, "relaxed_by_dft_angstrom": {"symbols": ["Ta", "Ta", "Ta", "Ta", "Ta", "Ta", "Ta", "Ta", "Ta", "Ta", "Ta", "Ta", "Ta", "Ta", "Ta", "Ta", "Ta", "Ta", "Ta", "Ta", "Ta", "Ta", "Ta", "Ta", "Ta", "Ta", "Ta", "Ta", "Ta", "Ta", "Ta", "Ta", "Ta", "Ta", "Ta", "Ta", "Ta", "Ta", "Ta", "Ta", "Ta", "Ta", "Ta", "Ta", "Ta", "Ta", "Ta", "Ta", "Ta", "Ta", "Ta", "Ta", "Ta", "Ta", "Ta", "Ta", "Ta", "Ta", "Ta", "Ta", "Ta", "Ta", "Ta", "Ta", "Ta", "Zr", "Ta", "Ta", "Ta", "Ta", "Ta", "Ta", "Ta", "Ta", "Ta", "Ta", "Ta", "Ta", "Ta", "Ta", "Ta", "Ta", "Ta", "Ta", "Ta", "Ta", "Ta", "Ta", "Ta", "Ta", "Ta", "Ta", "Ta", "Ta", "Ta", "Ta", "Ta", "Ta", "Ta", "Ta", "Ta", "Ta", "Ta", "Ta", "Ta", "Ta", "Ta", "Ta"], "cell": [[9.9156, 0.0, 0.0], [0.0, 10.45196, 0.0], [0.0, 0.0, 19.384134]], "positions": [[1.800601, 3.132714, 15.138247], [3.228438, 1.058822, 16.347861], [3.279498, 4.156209, 17.302714], [1.6521, 2.112502, 18.369397], [9.898711, -0.013752, 19.391851], [3.284228, 3.102085, 1.028895], [1.673489, 1.041162, 2.125713], [1.662485, 4.173715, 3.00184], [3.045304, 2.178578, 4.308924], [1.034089, 0.514441, 14.010025], [4.120661, 3.678505, 12.687646], [2.544453, 1.54964, 11.823434], [2.522409, 4.757445, 10.701557], [0.852624, 2.643588, 9.684778], [2.51294, 0.53199, 8.663432], [2.524836, 3.699061, 7.57108], [0.862812, 1.610306, 6.706045], [4.015607, 4.723034, 5.431317], [3.552248, 8.309603, 15.121111], [4.904422, 6.269707, 16.434904], [4.911003, 9.423726, 17.306487], [3.283021, 7.345226, 18.401791], [1.620063, 5.231814, 19.409408], [4.924995, 8.326573, 1.062375], [3.273617, 6.310579, 2.16588], [3.354523, 9.37702, 3.08905], [4.85262, 7.326456, 4.298076], [2.713274, 5.713718, 14.001158], [5.745818, 8.94718, 12.693782], [4.12004, 6.823037, 11.802127], [4.170468, 9.991548, 10.709588], [2.513598, 7.867383, 9.681975], [4.148339, 5.749205, 8.668447], [4.135031, 8.941226, 7.536215], [2.558333, 6.787426, 6.630248], [5.64407, 9.985653, 5.399938], [5.084251, 3.101944, 15.106914], [6.568045, 1.057592, 16.346017], [6.637426, 4.13209, 17.23063], [4.954078, 2.119817, 18.360493], [3.289794, -0.004496, 19.406598], [6.602121, 3.10909, 1.043774], [4.935402, 1.060281, 2.145926], [4.955754, 4.204153, 3.005035], [6.279324, 2.220163, 4.336469], [4.442877, 0.450394, 14.035592], [7.383994, 3.711617, 12.817363], [5.825811, 1.591742, 11.821729], [5.83125, 4.739088, 10.750146], [4.170707, 2.639292, 9.693796], [5.815296, 0.527306, 8.641849], [5.833197, 3.676902, 7.592216], [4.193364, 1.572261, 6.645146], [7.105353, 4.829773, 5.379186], [6.609695, 8.399149, 15.167834], [8.148977, 6.274019, 16.243479], [8.223, 9.375024, 17.261971], [6.626861, 7.333151, 18.342057], [4.953116, 5.220528, 19.397978], [8.238809, 8.326576, 1.012699], [6.63632, 6.266523, 2.117876], [6.624308, 9.392415, 3.005041], [8.018871, 7.389583, 4.309576], [5.781158, 5.749808, 14.038808], [9.198947, 9.042786, 12.671125], [7.576554, 6.788031, 12.090408], [7.473037, 9.997196, 10.705469], [5.813792, 7.872945, 9.710068], [7.465227, 5.754011, 8.700057], [7.487448, 8.919354, 7.598066], [5.835099, 6.834372, 6.718014], [8.976263, 9.936539, 5.432165], [8.654647, 2.958172, 15.067534], [9.883882, 0.997765, 16.412215], [9.869025, 4.187685, 17.271301], [8.248299, 2.101856, 18.380017], [6.589733, 0.004217, 19.4052], [9.874394, 3.104734, 1.048733], [8.229135, 1.084698, 2.159193], [8.314397, 4.152202, 3.083851], [9.806985, 2.094182, 4.291171], [7.679684, 0.443925, 13.998019], [0.86964, 3.605994, 12.669448], [9.069383, 1.590477, 11.814777], [9.12515, 4.724185, 10.741232], [7.463109, 2.648981, 9.695779], [9.093779, 0.53321, 8.657438], [9.082046, 3.722713, 7.549012], [7.520741, 1.57354, 6.61945], [0.664916, 4.767792, 5.393134], [0.210152, 8.261847, 15.058875], [1.641218, 6.278126, 16.392523], [1.646477, 9.365454, 17.264621], [-0.036298, 7.33068, 18.335079], [8.24555, 5.215317, 19.380607], [1.634422, 8.326981, 1.050504], [9.886867, 6.285708, 2.139332], [-0.00212, 9.425302, 3.002141], [1.318866, 7.446921, 4.342608], [9.660897, 5.510737, 14.134477], [2.476462, 8.940213, 12.739632], [0.87035, 6.81196, 11.821456], [0.891407, 10.002892, 10.706769], [9.147313, 7.865213, 9.702651], [0.847797, 5.744958, 8.660406], [0.87497, 8.8951, 7.581039], [9.141358, 6.796951, 6.665808], [2.148025, 10.062293, 5.38075]]}}, {"cell": "clean Σ5(210) tilt boundary", "k_mesh": [3, 5, 2], "energy_eV": -835308.8032134116, "stress_GPa": [[0.7953, 0.0157, -0.1755], [0.0157, 1.0416, 0.3076], [-0.1755, 0.3076, 0.9779]], "total_site_moment_bohr_magnetons": 0.0, "start_made_by": "relaxation in the learned potential PET-OMat", "start_angstrom": {"symbols": ["Ta", "Ta", "Ta", "Ta", "Ta", "Ta", "Ta", "Ta", "Ta", "Ta", "Ta", "Ta", "Ta", "Ta", "Ta", "Ta", "Ta", "Ta", "Ta", "Ta", "Ta", "Ta", "Ta", "Ta", "Ta", "Ta", "Ta", "Ta", "Ta", "Ta", "Ta", "Ta", "Ta", "Ta", "Ta", "Ta", "Ta", "Ta", "Ta", "Ta", "Ta", "Ta", "Ta", "Ta", "Ta", "Ta", "Ta", "Ta", "Ta", "Ta", "Ta", "Ta", "Ta", "Ta", "Ta", "Ta", "Ta", "Ta", "Ta", "Ta", "Ta", "Ta", "Ta", "Ta", "Ta", "Ta", "Ta", "Ta", "Ta", "Ta", "Ta", "Ta", "Ta", "Ta", "Ta", "Ta", "Ta", "Ta", "Ta", "Ta", "Ta", "Ta", "Ta", "Ta"], "cell": [[9.9156, 0.0, 0.0], [0.0, 7.390652, -0.0], [-0.110173, -1.354953, 21.16825]], "positions": [[2.331821, 5.720113, 16.46456], [0.707757, 3.437848, 17.27122], [2.367544, 1.198331, 17.72173], [0.707716, -0.966713, 18.577754], [2.358245, 4.180233, 19.387665], [0.709623, 1.94522, 20.054784], [2.362654, -0.242961, 20.779695], [0.817582, 6.259807, 0.418793], [2.470614, 4.071626, 1.143704], [0.821991, 1.836613, 1.810823], [2.47252, 6.983559, 2.620734], [0.812692, 4.818515, 3.476759], [2.47248, 2.578999, 3.927269], [0.848415, 0.296733, 4.733928], [2.388651, 2.924441, 15.149951], [0.732901, 0.554519, 15.19056], [2.448808, 5.698879, 13.828199], [0.764346, 3.420771, 13.027837], [2.407358, 1.151519, 12.613244], [0.765947, 6.351472, 11.695096], [2.420421, 4.150055, 10.894097], [0.759815, 1.866792, 10.304392], [2.41429, -0.334626, 9.503392], [0.772878, 4.865328, 8.585244], [2.41589, 2.596075, 8.170651], [0.731429, 0.317967, 7.370289], [2.447335, 5.462327, 6.007928], [0.791585, 3.092405, 6.048538], [5.637021, 5.720113, 16.46456], [4.012957, 3.437848, 17.27122], [5.672744, 1.198331, 17.72173], [4.012916, -0.966713, 18.577754], [5.663445, 4.180233, 19.387665], [4.014823, 1.94522, 20.054784], [5.667854, -0.242961, 20.779695], [4.122782, 6.259807, 0.418793], [5.775814, 4.071626, 1.143704], [4.127191, 1.836613, 1.810823], [5.77772, 6.983559, 2.620734], [4.117892, 4.818515, 3.476759], [5.77768, 2.578999, 3.927269], [4.153615, 0.296733, 4.733928], [5.693851, 2.924441, 15.149951], [4.038101, 0.554519, 15.19056], [5.754008, 5.698879, 13.828199], [4.069546, 3.420771, 13.027837], [5.712558, 1.151519, 12.613244], [4.071147, 6.351472, 11.695096], [5.725621, 4.150055, 10.894097], [4.065015, 1.866792, 10.304392], [5.71949, -0.334626, 9.503392], [4.078078, 4.865328, 8.585244], [5.72109, 2.596075, 8.170651], [4.036629, 0.317967, 7.370289], [5.752535, 5.462327, 6.007928], [4.096785, 3.092405, 6.048538], [8.942221, 5.720113, 16.46456], [7.318157, 3.437848, 17.27122], [8.977944, 1.198331, 17.72173], [7.318116, -0.966713, 18.577754], [8.968645, 4.180233, 19.387665], [7.320023, 1.94522, 20.054784], [8.973054, -0.242961, 20.779695], [7.427982, 6.259807, 0.418793], [9.081014, 4.071626, 1.143704], [7.432391, 1.836613, 1.810823], [9.08292, 6.983559, 2.620734], [7.423092, 4.818515, 3.476759], [9.08288, 2.578999, 3.927269], [7.458815, 0.296733, 4.733928], [8.999051, 2.924441, 15.149951], [7.343301, 0.554519, 15.19056], [9.059208, 5.698879, 13.828199], [7.374746, 3.420771, 13.027837], [9.017758, 1.151519, 12.613244], [7.376347, 6.351472, 11.695096], [9.030821, 4.150055, 10.894097], [7.370215, 1.866792, 10.304392], [9.02469, -0.334626, 9.503392], [7.383278, 4.865328, 8.585244], [9.02629, 2.596075, 8.170651], [7.341829, 0.317967, 7.370289], [9.057735, 5.462327, 6.007928], [7.401985, 3.092405, 6.048538]]}, "relaxed_by_dft_angstrom": {"symbols": ["Ta", "Ta", "Ta", "Ta", "Ta", "Ta", "Ta", "Ta", "Ta", "Ta", "Ta", "Ta", "Ta", "Ta", "Ta", "Ta", "Ta", "Ta", "Ta", "Ta", "Ta", "Ta", "Ta", "Ta", "Ta", "Ta", "Ta", "Ta", "Ta", "Ta", "Ta", "Ta", "Ta", "Ta", "Ta", "Ta", "Ta", "Ta", "Ta", "Ta", "Ta", "Ta", "Ta", "Ta", "Ta", "Ta", "Ta", "Ta", "Ta", "Ta", "Ta", "Ta", "Ta", "Ta", "Ta", "Ta", "Ta", "Ta", "Ta", "Ta", "Ta", "Ta", "Ta", "Ta", "Ta", "Ta", "Ta", "Ta", "Ta", "Ta", "Ta", "Ta", "Ta", "Ta", "Ta", "Ta", "Ta", "Ta", "Ta", "Ta", "Ta", "Ta", "Ta", "Ta"], "cell": [[9.9156, 0.0, 0.0], [0.0, 7.390652, 0.0], [-0.110173, -1.354953, 21.16825]], "positions": [[2.364726, 5.75536, 16.463257], [0.719216, 3.47511, 17.212908], [2.372584, 1.212873, 17.732911], [0.716067, -0.950375, 18.573926], [2.365039, 4.183487, 19.363281], [0.711628, 1.952813, 20.061091], [2.363083, -0.239271, 20.784407], [0.817154, 6.256117, 0.414081], [2.468608, 4.064034, 1.137398], [0.815198, 1.833359, 1.835207], [2.464169, 6.967221, 2.624562], [0.807653, 4.803973, 3.465577], [2.461021, 2.541736, 3.985581], [0.815511, 0.261486, 4.735232], [2.391079, 2.833322, 15.153283], [0.73687, 0.506057, 15.173899], [2.424393, 5.732761, 13.83112], [0.758031, 3.450797, 13.090516], [2.407962, 1.176406, 12.5863], [0.762352, 6.370511, 11.702015], [2.417459, 4.134384, 10.928939], [0.762777, 1.882463, 10.269549], [2.417885, -0.353665, 9.496474], [0.772275, 4.84044, 8.612188], [2.422205, 2.56605, 8.107973], [0.755844, 0.284086, 7.367368], [2.443366, 5.51079, 6.024589], [0.789157, 3.183525, 6.045205], [5.669926, 5.75536, 16.463257], [4.024416, 3.47511, 17.212908], [5.677784, 1.212873, 17.732911], [4.021267, -0.950375, 18.573926], [5.670239, 4.183487, 19.363281], [4.016828, 1.952813, 20.061091], [5.668283, -0.239271, 20.784407], [4.122354, 6.256117, 0.414081], [5.773808, 4.064034, 1.137398], [4.120398, 1.833359, 1.835207], [5.769369, 6.967221, 2.624562], [4.112853, 4.803973, 3.465577], [5.766221, 2.541736, 3.985581], [4.120711, 0.261486, 4.735232], [5.696279, 2.833322, 15.153283], [4.04207, 0.506057, 15.173899], [5.729593, 5.732761, 13.83112], [4.063231, 3.450797, 13.090516], [5.713162, 1.176406, 12.5863], [4.067552, 6.370511, 11.702015], [5.722659, 4.134384, 10.928939], [4.067977, 1.882463, 10.269549], [5.723085, -0.353665, 9.496474], [4.077475, 4.84044, 8.612188], [5.727405, 2.56605, 8.107973], [4.061044, 0.284086, 7.367368], [5.748566, 5.51079, 6.024589], [4.094357, 3.183525, 6.045205], [8.975126, 5.75536, 16.463257], [7.329616, 3.47511, 17.212908], [8.982984, 1.212873, 17.732911], [7.326467, -0.950375, 18.573926], [8.975439, 4.183487, 19.363281], [7.322028, 1.952813, 20.061091], [8.973483, -0.239271, 20.784407], [7.427554, 6.256117, 0.414081], [9.079008, 4.064034, 1.137398], [7.425598, 1.833359, 1.835207], [9.074569, 6.967221, 2.624562], [7.418053, 4.803973, 3.465577], [9.071421, 2.541736, 3.985581], [7.425911, 0.261486, 4.735232], [9.001479, 2.833322, 15.153283], [7.34727, 0.506057, 15.173899], [9.034793, 5.732761, 13.83112], [7.368431, 3.450797, 13.090516], [9.018362, 1.176406, 12.5863], [7.372752, 6.370511, 11.702015], [9.027859, 4.134384, 10.928939], [7.373177, 1.882463, 10.269549], [9.028285, -0.353665, 9.496474], [7.382675, 4.84044, 8.612188], [9.032605, 2.56605, 8.107973], [7.366244, 0.284086, 7.367368], [9.053766, 5.51079, 6.024589], [7.399557, 3.183525, 6.045205]]}}, {"cell": "Σ5(210) tilt boundary with one Zr", "site": "in place of one Ta, 0.0 Å from site 1, 16 neighbours at 2.93–3.77 Å and the next at 4.87", "energy_from_the_grain_eV": -0.758, "k_mesh": [3, 5, 2], "energy_eV": -829559.6810880235, "stress_GPa": [[0.2395, 0.0018, -0.2029], [0.0018, 0.524, 0.3478], [-0.2029, 0.3478, 0.4419]], "total_site_moment_bohr_magnetons": 0.0, "start_made_by": "relaxation in the learned potential PET-OMat", "start_angstrom": {"symbols": ["Ta", "Ta", "Ta", "Ta", "Ta", "Ta", "Ta", "Ta", "Ta", "Ta", "Ta", "Ta", "Ta", "Ta", "Ta", "Ta", "Ta", "Ta", "Ta", "Ta", "Ta", "Ta", "Ta", "Ta", "Ta", "Ta", "Ta", "Ta", "Ta", "Ta", "Ta", "Ta", "Ta", "Ta", "Ta", "Ta", "Ta", "Ta", "Ta", "Ta", "Ta", "Ta", "Ta", "Zr", "Ta", "Ta", "Ta", "Ta", "Ta", "Ta", "Ta", "Ta", "Ta", "Ta", "Ta", "Ta", "Ta", "Ta", "Ta", "Ta", "Ta", "Ta", "Ta", "Ta", "Ta", "Ta", "Ta", "Ta", "Ta", "Ta", "Ta", "Ta", "Ta", "Ta", "Ta", "Ta", "Ta", "Ta", "Ta", "Ta", "Ta", "Ta", "Ta", "Ta"], "cell": [[9.9156, 0.0, 0.0], [0.0, 7.390652, 0.0], [-0.110173, -1.354953, 21.16825]], "positions": [[2.319432, 5.725742, 16.477671], [0.711605, 3.462037, 17.231086], [2.357185, 1.211592, 17.770554], [0.712711, -0.95765, 18.597633], [2.36076, 4.176742, 19.38137], [0.706064, 1.949221, 20.083793], [2.359838, -0.244416, 20.799681], [0.813321, 6.251789, 0.429876], [2.465635, 4.061089, 1.151128], [0.809269, 1.828952, 1.850046], [2.458332, 6.96412, 2.636063], [0.804925, 4.802597, 3.473926], [2.455555, 2.540281, 3.994434], [0.798647, 0.264693, 4.738725], [2.373641, 2.865234, 15.159616], [0.732708, 0.516882, 15.169076], [2.39661, 5.70793, 13.8165], [0.7584, 3.450236, 13.086037], [2.397835, 1.188938, 12.553026], [0.769182, 6.376243, 11.689916], [2.426015, 4.140675, 10.927365], [0.771968, 1.890628, 10.25561], [2.430668, -0.348594, 9.493151], [0.781143, 4.846472, 8.611996], [2.435281, 2.573641, 8.104227], [0.780963, 0.291684, 7.366541], [2.446273, 5.520202, 6.029574], [0.793775, 3.198231, 6.049095], [5.709338, 5.72741, 16.49163], [4.023492, 3.469189, 17.231602], [5.692101, 1.212808, 17.772062], [4.015552, -0.957366, 18.585411], [5.668078, 4.17804, 19.380998], [4.013775, 1.947168, 20.077081], [5.662489, -0.243968, 20.80025], [4.117963, 6.253209, 0.428304], [5.768773, 4.061094, 1.151049], [4.114135, 1.829344, 1.849255], [5.762517, 6.964114, 2.636439], [4.110005, 4.802935, 3.473744], [5.760319, 2.54038, 3.994554], [4.103247, 0.264711, 4.739655], [5.721424, 2.866624, 15.163338], [4.048518, 0.474343, 15.153708], [5.781181, 5.71038, 13.829234], [4.072622, 3.450718, 13.085443], [5.740101, 1.188081, 12.553554], [4.079296, 6.379052, 11.71111], [5.732994, 4.140107, 10.926554], [4.078718, 1.889633, 10.261969], [5.733204, -0.348488, 9.494179], [4.085517, 4.846733, 8.613825], [5.738624, 2.573183, 8.10416], [4.084895, 0.290622, 7.36893], [5.750477, 5.519864, 6.027701], [4.097567, 3.196163, 6.04952], [8.971385, 5.754962, 16.473217], [7.337276, 3.466296, 17.230224], [8.982096, 1.20507, 17.747302], [7.32606, -0.957539, 18.601242], [8.972491, 4.178765, 19.384055], [7.321242, 1.94986, 20.084568], [8.969366, -0.244921, 20.802574], [7.422655, 6.251825, 0.430548], [9.075041, 4.060157, 1.153127], [7.418914, 1.828886, 1.85017], [9.06837, 6.963561, 2.638011], [7.414905, 4.802649, 3.473597], [9.065762, 2.540355, 3.995549], [7.407964, 0.264539, 4.738951], [9.005473, 2.853185, 15.161194], [7.361459, 0.518248, 15.1596], [9.046193, 5.738998, 13.831595], [7.383884, 3.446616, 13.08532], [9.027237, 1.18073, 12.579143], [7.383551, 6.376745, 11.692873], [9.037031, 4.141165, 10.923067], [7.386679, 1.89069, 10.255892], [9.03939, -0.34925, 9.48818], [7.389305, 4.846581, 8.61135], [9.044749, 2.573088, 8.100962], [7.388918, 0.291463, 7.366872], [9.056019, 5.52124, 6.027316], [7.401365, 3.19797, 6.04896]]}, "relaxed_by_dft_angstrom": {"symbols": ["Ta", "Ta", "Ta", "Ta", "Ta", "Ta", "Ta", "Ta", "Ta", "Ta", "Ta", "Ta", "Ta", "Ta", "Ta", "Ta", "Ta", "Ta", "Ta", "Ta", "Ta", "Ta", "Ta", "Ta", "Ta", "Ta", "Ta", "Ta", "Ta", "Ta", "Ta", "Ta", "Ta", "Ta", "Ta", "Ta", "Ta", "Ta", "Ta", "Ta", "Ta", "Ta", "Ta", "Zr", "Ta", "Ta", "Ta", "Ta", "Ta", "Ta", "Ta", "Ta", "Ta", "Ta", "Ta", "Ta", "Ta", "Ta", "Ta", "Ta", "Ta", "Ta", "Ta", "Ta", "Ta", "Ta", "Ta", "Ta", "Ta", "Ta", "Ta", "Ta", "Ta", "Ta", "Ta", "Ta", "Ta", "Ta", "Ta", "Ta", "Ta", "Ta", "Ta", "Ta"], "cell": [[9.9156, 0.0, 0.0], [0.0, 7.390652, 0.0], [-0.110173, -1.354953, 21.16825]], "positions": [[2.314503, 5.73167, 16.484551], [0.712292, 3.456062, 17.246588], [2.367891, 1.211274, 17.762488], [0.715226, -0.962833, 18.596969], [2.371217, 4.175866, 19.381689], [0.712506, 1.945562, 20.084125], [2.366249, -0.245655, 20.797786], [0.819307, 6.251863, 0.429883], [2.471771, 4.06359, 1.150328], [0.815522, 1.832248, 1.845879], [2.464379, 6.970096, 2.633459], [0.807629, 4.807959, 3.475522], [2.46016, 2.545198, 3.991926], [0.814652, 0.26955, 4.740134], [2.347043, 2.888046, 15.161213], [0.735017, 0.521123, 15.154425], [2.371481, 5.714935, 13.818979], [0.749039, 3.440616, 13.071808], [2.401838, 1.188922, 12.556514], [0.760883, 6.372367, 11.693282], [2.424171, 4.134211, 10.930615], [0.765607, 1.885346, 10.251012], [2.42358, -0.353716, 9.4942], [0.776273, 4.84163, 8.614553], [2.429728, 2.572857, 8.103552], [0.77012, 0.292138, 7.36814], [2.444979, 5.516418, 6.041875], [0.793262, 3.195042, 6.046429], [5.728254, 5.729287, 16.487031], [4.028007, 3.472187, 17.223328], [5.6881, 1.211977, 17.76553], [4.022688, -0.962371, 18.580296], [5.668364, 4.17595, 19.381727], [4.01857, 1.946241, 20.074219], [5.668308, -0.245814, 20.797681], [4.123558, 6.254945, 0.425945], [5.772578, 4.063614, 1.150362], [4.120711, 1.832313, 1.845646], [5.769909, 6.970313, 2.633117], [4.113083, 4.808812, 3.475088], [5.765509, 2.545298, 3.991564], [4.118714, 0.269265, 4.741289], [5.745824, 2.887878, 15.160525], [4.046472, 0.496911, 15.16], [5.773267, 5.718244, 13.821154], [4.064617, 3.451884, 13.096124], [5.726836, 1.188288, 12.559816], [4.070606, 6.37207, 11.712885], [5.720568, 4.133889, 10.930572], [4.072869, 1.885386, 10.259633], [5.727157, -0.353805, 9.49369], [4.08025, 4.839741, 8.619652], [5.731218, 2.572779, 8.103954], [4.073372, 0.289969, 7.370289], [5.748521, 5.51701, 6.043354], [4.096776, 3.191275, 6.044966], [8.97828, 5.744, 16.472999], [7.343925, 3.45456, 17.247663], [8.986971, 1.204591, 17.751963], [7.332359, -0.961841, 18.595351], [8.978048, 4.177402, 19.387528], [7.325186, 1.945858, 20.084536], [8.97474, -0.247179, 20.799595], [7.428138, 6.251673, 0.429966], [9.080055, 4.061123, 1.153284], [7.426176, 1.832263, 1.845671], [9.074919, 6.968589, 2.635748], [7.418445, 4.808074, 3.475477], [9.070481, 2.545351, 3.995597], [7.422259, 0.269464, 4.740153], [9.004161, 2.859878, 15.159497], [7.357485, 0.52069, 15.170033], [9.031257, 5.733044, 13.829126], [7.379889, 3.442292, 13.072823], [9.020809, 1.182374, 12.569579], [7.378323, 6.371398, 11.691772], [9.029644, 4.13513, 10.923772], [7.379798, 1.884887, 10.251568], [9.033372, -0.354446, 9.489841], [7.384407, 4.841725, 8.614906], [9.038096, 2.571332, 8.099449], [7.377381, 0.29235, 7.368042], [9.054628, 5.517543, 6.038722], [7.399183, 3.195164, 6.046409]]}}, {"cell": "Σ5(210) tilt boundary with one Zr", "site": "in place of one Ta, 0.3 Å from site 3, with like sites only 2.63 Å apart, 12 neighbours at 2.67–3.43 Å and the next at 4.07", "energy_from_the_grain_eV": -0.617, "k_mesh": [3, 5, 2], "energy_eV": -829559.535387706, "stress_GPa": [[0.4078, 0.0008, -0.1939], [0.0008, 0.544, 0.0034], [-0.1939, 0.0034, 0.2819]], "total_site_moment_bohr_magnetons": 0.0, "start_made_by": "relaxation in the learned potential PET-OMat", "start_angstrom": {"symbols": ["Ta", "Ta", "Ta", "Ta", "Ta", "Ta", "Ta", "Ta", "Ta", "Ta", "Ta", "Ta", "Ta", "Ta", "Ta", "Ta", "Ta", "Ta", "Ta", "Ta", "Ta", "Ta", "Ta", "Ta", "Ta", "Zr", "Ta", "Ta", "Ta", "Ta", "Ta", "Ta", "Ta", "Ta", "Ta", "Ta", "Ta", "Ta", "Ta", "Ta", "Ta", "Ta", "Ta", "Ta", "Ta", "Ta", "Ta", "Ta", "Ta", "Ta", "Ta", "Ta", "Ta", "Ta", "Ta", "Ta", "Ta", "Ta", "Ta", "Ta", "Ta", "Ta", "Ta", "Ta", "Ta", "Ta", "Ta", "Ta", "Ta", "Ta", "Ta", "Ta", "Ta", "Ta", "Ta", "Ta", "Ta", "Ta", "Ta", "Ta", "Ta", "Ta", "Ta", "Ta"], "cell": [[9.9156, 0.0, 0.0], [0.0, 7.390652, 0.0], [-0.110173, -1.354953, 21.16825]], "positions": [[2.355521, 5.750666, 16.475575], [0.719104, 3.457905, 17.219018], [2.374476, 1.190765, 17.733719], [0.714119, -0.97834, 18.586618], [2.363396, 4.150097, 19.368111], [0.711766, 1.915186, 20.060878], [2.363897, -0.274181, 20.789512], [0.816566, 6.211602, 0.403629], [2.472336, 4.016574, 1.130029], [0.814873, 1.788696, 1.841087], [2.477579, 6.916158, 2.604984], [0.810026, 4.748806, 3.437525], [2.456842, 2.495115, 4.004286], [0.804245, 0.204621, 4.614166], [2.396972, 2.84082, 15.166351], [0.742715, 0.515149, 15.149598], [2.430444, 5.754574, 13.851008], [0.766263, 3.488664, 13.110168], [2.412754, 1.219703, 12.596704], [0.769324, 6.423962, 11.731767], [2.424742, 4.194322, 10.942435], [0.771887, 1.945572, 10.2905], [2.424862, -0.287748, 9.543356], [0.781122, 4.907932, 8.631883], [2.441343, 2.630211, 8.136914], [0.744466, 0.3544, 7.263658], [2.481704, 5.493459, 5.945139], [0.79, 3.289034, 6.054394], [5.660504, 5.750355, 16.476622], [4.024309, 3.458235, 17.222059], [5.67945, 1.190647, 17.733665], [4.020168, -0.978606, 18.589804], [5.668746, 4.150387, 19.369893], [4.018578, 1.916956, 20.062532], [5.667272, -0.273889, 20.796728], [4.126286, 6.217171, 0.414794], [5.77393, 4.020001, 1.142256], [4.1194, 1.795175, 1.848611], [5.767663, 6.923165, 2.635734], [4.119826, 4.751501, 3.462557], [5.769196, 2.493483, 4.006944], [4.103843, 0.228797, 4.750853], [5.700205, 2.841412, 15.167083], [4.047913, 0.513035, 15.145639], [5.737131, 5.754133, 13.850882], [4.070728, 3.488226, 13.107376], [5.719293, 1.220735, 12.599649], [4.072902, 6.422224, 11.740916], [5.729767, 4.192038, 10.945271], [4.073924, 1.93861, 10.294041], [5.728454, -0.297964, 9.548813], [4.07976, 4.902381, 8.616323], [5.736854, 2.620951, 8.137046], [4.098285, 0.305333, 7.407273], [5.753634, 5.489048, 5.977636], [4.100475, 3.163891, 6.065139], [8.964314, 5.750551, 16.476089], [7.329376, 3.45812, 17.221897], [8.984296, 1.190534, 17.733223], [7.323575, -0.979013, 18.590488], [8.973936, 4.149826, 19.36801], [7.320361, 1.916645, 20.06208], [8.971871, -0.274289, 20.789361], [7.422637, 6.217057, 0.41449], [9.076018, 4.016284, 1.129192], [7.42396, 1.793795, 1.847566], [9.06026, 6.91511, 2.604554], [7.415233, 4.750807, 3.460915], [9.077648, 2.489895, 4.000499], [7.422992, 0.225072, 4.748505], [9.004005, 2.840949, 15.166448], [7.353426, 0.513315, 15.14214], [9.045861, 5.754417, 13.851759], [7.377042, 3.48828, 13.107629], [9.027679, 1.219969, 12.597635], [7.381383, 6.42362, 11.742093], [9.035806, 4.195693, 10.942242], [7.377656, 1.93917, 10.298597], [9.030718, -0.285767, 9.547831], [7.395274, 4.909647, 8.615188], [9.031231, 2.637644, 8.152756], [7.327309, 0.31382, 7.40348], [9.022645, 5.485913, 5.937752], [7.421081, 3.154988, 6.066829]]}, "relaxed_by_dft_angstrom": {"symbols": ["Ta", "Ta", "Ta", "Ta", "Ta", "Ta", "Ta", "Ta", "Ta", "Ta", "Ta", "Ta", "Ta", "Ta", "Ta", "Ta", "Ta", "Ta", "Ta", "Ta", "Ta", "Ta", "Ta", "Ta", "Ta", "Zr", "Ta", "Ta", "Ta", "Ta", "Ta", "Ta", "Ta", "Ta", "Ta", "Ta", "Ta", "Ta", "Ta", "Ta", "Ta", "Ta", "Ta", "Ta", "Ta", "Ta", "Ta", "Ta", "Ta", "Ta", "Ta", "Ta", "Ta", "Ta", "Ta", "Ta", "Ta", "Ta", "Ta", "Ta", "Ta", "Ta", "Ta", "Ta", "Ta", "Ta", "Ta", "Ta", "Ta", "Ta", "Ta", "Ta", "Ta", "Ta", "Ta", "Ta", "Ta", "Ta", "Ta", "Ta", "Ta", "Ta", "Ta", "Ta"], "cell": [[9.9156, 0.0, 0.0], [0.0, 7.390652, 0.0], [-0.110173, -1.354953, 21.16825]], "positions": [[2.369032, 5.699293, 16.446211], [0.723533, 3.419628, 17.232809], [2.376309, 1.159687, 17.737398], [0.719045, -1.004717, 18.565037], [2.366569, 4.133766, 19.365465], [0.71422, 1.894759, 20.061889], [2.368114, -0.298278, 20.779449], [0.819613, 6.181014, 0.383215], [2.474621, 3.992808, 1.136849], [0.817113, 1.772528, 1.835338], [2.495978, 6.89401, 2.570468], [0.809474, 4.715659, 3.438586], [2.445083, 2.454512, 4.015692], [0.811391, 0.092397, 4.563763], [2.392087, 2.836993, 15.173266], [0.74026, 0.511767, 15.187144], [2.416077, 5.79915, 13.820046], [0.758227, 3.528654, 13.127577], [2.41069, 1.251441, 12.598871], [0.763507, 6.454692, 11.699234], [2.41986, 4.21947, 10.962133], [0.767339, 1.967327, 10.291326], [2.421882, -0.256157, 9.507781], [0.774922, 4.953996, 8.643852], [2.448168, 2.703862, 8.168829], [0.763611, 0.478981, 7.201334], [2.497256, 5.509176, 6.036878], [0.792215, 3.330474, 6.077864], [5.673816, 5.702857, 16.45242], [4.029121, 3.420564, 17.235412], [5.681564, 1.161459, 17.740195], [4.0245, -1.002427, 18.569744], [5.672994, 4.135467, 19.37292], [4.020211, 1.895111, 20.065403], [5.670861, -0.297514, 20.783708], [4.132579, 6.194973, 0.405186], [5.775829, 3.999149, 1.145354], [4.125598, 1.776252, 1.841368], [5.77136, 6.905209, 2.621344], [4.125654, 4.727304, 3.471809], [5.766489, 2.467933, 4.007965], [4.102284, 0.197889, 4.729354], [5.698604, 2.840978, 15.174424], [4.045814, 0.512816, 15.183356], [5.72246, 5.793981, 13.825763], [4.062051, 3.524548, 13.12824], [5.715812, 1.250658, 12.600509], [4.066864, 6.452356, 11.718198], [5.723638, 4.212632, 10.964718], [4.069001, 1.96454, 10.305063], [5.726901, -0.263695, 9.533106], [4.08105, 4.940176, 8.633653], [5.733123, 2.678308, 8.161287], [4.119841, 0.364572, 7.3805], [5.750723, 5.477667, 6.019772], [4.088785, 3.144428, 6.063137], [8.978182, 5.699691, 16.446133], [7.333365, 3.420669, 17.23544], [8.985723, 1.159422, 17.73724], [7.329418, -1.003011, 18.570797], [8.980334, 4.133516, 19.365962], [7.324017, 1.895138, 20.065349], [8.973789, -0.298794, 20.779764], [7.422471, 6.19476, 0.4051], [9.077186, 3.992605, 1.137011], [7.423145, 1.776476, 1.841368], [9.046192, 6.894244, 2.570796], [7.408245, 4.727425, 3.472794], [9.088123, 2.456256, 4.013332], [7.440474, 0.198472, 4.730521], [9.005113, 2.8381, 15.173203], [7.351043, 0.513809, 15.180323], [9.028571, 5.800062, 13.819746], [7.369731, 3.524764, 13.127941], [9.021596, 1.251827, 12.598968], [7.375455, 6.452092, 11.718125], [9.028042, 4.218533, 10.961648], [7.380331, 1.964004, 10.306028], [9.031154, -0.256753, 9.50831], [7.383934, 4.939174, 8.634047], [9.018814, 2.70241, 8.172192], [7.325029, 0.360336, 7.379339], [9.002366, 5.503663, 6.041415], [7.413865, 3.139235, 6.063296]]}}, {"cell": "Σ5(210) tilt boundary with one Zr", "site": "in place of one Ta, 0.1 Å from site 5, 14 neighbours at 2.91–3.53 Å and the next at 4.43", "energy_from_the_grain_eV": -0.456, "k_mesh": [3, 5, 2], "energy_eV": -829559.3756100711, "stress_GPa": [[0.3865, 0.012, -0.1941], [0.012, 0.4402, 0.435], [-0.1941, 0.435, 0.3147]], "total_site_moment_bohr_magnetons": 0.0, "start_made_by": "relaxation in the learned potential PET-OMat", "start_angstrom": {"symbols": ["Ta", "Ta", "Ta", "Ta", "Ta", "Ta", "Ta", "Ta", "Ta", "Ta", "Ta", "Ta", "Ta", "Ta", "Ta", "Ta", "Ta", "Ta", "Ta", "Ta", "Ta", "Ta", "Ta", "Ta", "Ta", "Ta", "Ta", "Ta", "Ta", "Ta", "Ta", "Ta", "Ta", "Ta", "Ta", "Ta", "Ta", "Ta", "Ta", "Ta", "Ta", "Ta", "Ta", "Ta", "Ta", "Ta", "Ta", "Ta", "Ta", "Ta", "Ta", "Ta", "Ta", "Ta", "Ta", "Ta", "Ta", "Ta", "Ta", "Ta", "Ta", "Ta", "Ta", "Ta", "Ta", "Ta", "Ta", "Ta", "Ta", "Ta", "Ta", "Ta", "Ta", "Ta", "Zr", "Ta", "Ta", "Ta", "Ta", "Ta", "Ta", "Ta", "Ta", "Ta"], "cell": [[9.9156, 0.0, 0.0], [0.0, 7.390652, 0.0], [-0.110173, -1.354953, 21.16825]], "positions": [[2.364477, 5.772117, 16.465842], [0.714375, 3.493607, 17.233718], [2.370845, 1.232864, 17.758971], [0.709163, -0.931692, 18.583283], [2.360733, 4.200373, 19.372338], [0.706476, 1.970944, 20.084271], [2.355011, -0.226922, 20.795272], [0.810524, 6.269234, 0.419836], [2.462607, 4.076187, 1.147469], [0.807314, 1.843748, 1.843704], [2.455945, 6.975255, 2.624116], [0.803642, 4.811047, 3.472361], [2.453079, 2.54645, 3.989697], [0.796509, 0.264404, 4.725545], [2.368794, 2.849491, 15.154031], [0.746148, 0.502464, 15.372281], [2.423288, 5.775262, 13.82095], [0.78815, 3.471547, 13.06836], [2.433098, 1.163936, 12.59085], [0.79307, 6.303709, 11.633222], [2.445486, 4.097879, 10.919331], [0.800596, 1.841792, 10.259994], [2.439148, -0.380987, 9.460439], [0.788743, 4.814667, 8.604296], [2.437877, 2.546318, 8.093267], [0.78808, 0.277583, 7.349018], [2.446005, 5.512527, 6.043316], [0.788149, 3.190362, 6.043531], [5.644456, 5.775854, 16.459768], [4.019117, 3.490503, 17.201734], [5.66612, 1.234675, 17.762484], [4.014304, -0.936639, 18.584562], [5.658615, 4.200086, 19.372201], [4.009264, 1.970719, 20.076939], [5.660089, -0.226822, 20.795145], [4.114788, 6.268135, 0.418783], [5.765694, 4.076136, 1.147863], [4.111392, 1.842965, 1.843916], [5.760437, 6.97508, 2.624666], [4.108578, 4.809661, 3.471132], [5.759386, 2.545871, 3.990574], [4.098998, 0.264964, 4.726369], [5.724093, 2.851743, 15.156329], [4.040029, 0.534977, 15.217013], [5.795393, 5.788184, 13.818135], [4.079182, 3.474025, 13.105922], [5.708866, 1.168137, 12.591667], [4.084599, 6.350003, 11.679922], [5.726087, 4.097044, 10.920443], [4.083634, 1.853135, 10.264547], [5.732755, -0.380657, 9.45937], [4.088708, 4.816598, 8.608487], [5.744579, 2.546496, 8.093345], [4.092978, 0.277472, 7.350919], [5.751071, 5.512402, 6.041603], [4.099001, 3.191944, 6.043162], [8.959259, 5.775692, 16.464526], [7.322039, 3.492731, 17.232066], [8.976844, 1.233746, 17.786045], [7.315758, -0.930867, 18.583033], [8.967254, 4.202474, 19.382523], [7.312653, 1.971444, 20.084678], [8.965579, -0.227566, 20.798307], [7.418547, 6.26922, 0.419892], [9.071853, 4.078027, 1.150413], [7.415328, 1.843591, 1.844129], [9.066127, 6.975716, 2.624063], [7.412586, 4.810939, 3.472285], [9.064138, 2.54599, 3.98613], [7.4056, 0.264805, 4.725461], [9.007603, 2.864742, 15.179133], [7.323782, 0.516067, 15.376164], [9.0769, 5.68842, 13.810911], [7.36916, 3.479509, 13.073515], [9.018849, 1.100095, 12.676836], [7.376493, 6.301652, 11.629837], [9.04335, 4.08348, 10.90576], [7.36489, 1.841968, 10.258786], [9.044496, -0.388873, 9.450036], [7.388921, 4.815009, 8.604628], [9.04893, 2.542668, 8.106955], [7.395548, 0.277292, 7.348614], [9.056463, 5.517674, 6.04292], [7.410911, 3.190718, 6.04445]]}, "relaxed_by_dft_angstrom": {"symbols": ["Ta", "Ta", "Ta", "Ta", "Ta", "Ta", "Ta", "Ta", "Ta", "Ta", "Ta", "Ta", "Ta", "Ta", "Ta", "Ta", "Ta", "Ta", "Ta", "Ta", "Ta", "Ta", "Ta", "Ta", "Ta", "Ta", "Ta", "Ta", "Ta", "Ta", "Ta", "Ta", "Ta", "Ta", "Ta", "Ta", "Ta", "Ta", "Ta", "Ta", "Ta", "Ta", "Ta", "Ta", "Ta", "Ta", "Ta", "Ta", "Ta", "Ta", "Ta", "Ta", "Ta", "Ta", "Ta", "Ta", "Ta", "Ta", "Ta", "Ta", "Ta", "Ta", "Ta", "Ta", "Ta", "Ta", "Ta", "Ta", "Ta", "Ta", "Ta", "Ta", "Ta", "Ta", "Zr", "Ta", "Ta", "Ta", "Ta", "Ta", "Ta", "Ta", "Ta", "Ta"], "cell": [[9.9156, 0.0, 0.0], [0.0, 7.390652, 0.0], [-0.110173, -1.354953, 21.16825]], "positions": [[2.384715, 5.71952, 16.451717], [0.719891, 3.444814, 17.242161], [2.373228, 1.198765, 17.755322], [0.718264, -0.958433, 18.581565], [2.366862, 4.185964, 19.372396], [0.711204, 1.952776, 20.079312], [2.362165, -0.241039, 20.791077], [0.817564, 6.260997, 0.420583], [2.466547, 4.068273, 1.146559], [0.81437, 1.841109, 1.840757], [2.463358, 6.976999, 2.625425], [0.806, 4.812872, 3.471377], [2.457137, 2.549556, 3.988348], [0.814324, 0.268769, 4.732071], [2.366135, 2.831414, 15.151724], [0.744255, 0.490296, 15.334052], [2.386782, 5.791395, 13.811159], [0.785463, 3.496841, 13.082368], [2.445664, 1.201314, 12.57865], [0.786967, 6.338613, 11.655521], [2.437592, 4.123102, 10.927461], [0.798012, 1.874691, 10.247446], [2.43362, -0.360188, 9.471305], [0.789308, 4.834396, 8.612932], [2.43429, 2.567413, 8.089591], [0.763824, 0.294446, 7.355444], [2.443849, 5.512122, 6.051777], [0.781797, 3.183812, 6.042738], [5.654737, 5.720732, 16.450765], [4.025326, 3.44781, 17.209521], [5.674866, 1.198472, 17.753964], [4.019942, -0.965865, 18.577075], [5.663421, 4.18546, 19.373437], [4.014004, 1.953403, 20.074375], [5.664317, -0.24114, 20.790726], [4.119606, 6.257582, 0.421532], [5.769227, 4.068005, 1.147016], [4.117435, 1.840555, 1.842725], [5.766269, 6.976953, 2.625594], [4.110746, 4.811856, 3.469554], [5.765251, 2.549756, 3.988302], [4.118028, 0.271579, 4.734482], [5.726227, 2.837426, 15.15522], [4.04428, 0.52191, 15.211387], [5.75736, 5.792818, 13.809301], [4.067263, 3.494974, 13.114689], [5.694723, 1.2028, 12.579132], [4.07425, 6.373436, 11.679649], [5.718283, 4.1224, 10.928285], [4.07908, 1.878251, 10.255452], [5.728509, -0.359881, 9.470907], [4.085985, 4.834883, 8.613013], [5.736718, 2.567588, 8.08986], [4.078329, 0.282771, 7.359076], [5.752493, 5.512823, 6.052044], [4.098177, 3.193033, 6.039089], [8.971351, 5.729983, 16.471057], [7.330775, 3.443109, 17.244622], [8.98244, 1.194464, 17.780109], [7.320475, -0.959357, 18.581867], [8.973214, 4.188546, 19.388863], [7.316982, 1.952712, 20.079831], [8.970764, -0.242539, 20.795324], [7.42171, 6.260722, 0.421181], [9.075899, 4.070996, 1.149249], [7.420827, 1.841066, 1.84041], [9.072608, 6.977032, 2.622213], [7.415735, 4.812922, 3.471488], [9.069016, 2.548046, 3.980858], [7.421407, 0.26863, 4.7319], [9.005971, 2.866271, 15.173889], [7.340433, 0.49833, 15.329762], [9.030602, 5.714281, 13.824742], [7.350382, 3.497506, 13.087811], [9.026104, 1.155289, 12.649901], [7.361249, 6.339001, 11.653608], [9.034421, 4.121956, 10.927818], [7.360203, 1.874702, 10.246797], [9.03891, -0.370524, 9.466357], [7.382929, 4.834426, 8.613454], [9.043075, 2.57367, 8.114973], [7.39374, 0.294648, 7.355284], [9.056026, 5.51247, 6.045153], [7.414119, 3.183864, 6.042875]]}}], "run_times": ["r²SCAN equation of state in the DFT code (1 atoms): 13 s on 16 vCPUs (Intel Xeon).", "vibrations with the learned potential PET-OMat (128 atoms): 99 s on 16 vCPUs (AMD EPYC).", "search for sites, and vibrations, with the learned potential PET-OMat, 4 runs (80 to 128 atoms): 124 to 228 s each on 16 vCPUs (AMD EPYC).", "r²SCAN relaxation, 12 runs (80 to 128 atoms): 41 to 1,076 s each on 16 vCPUs (AMD EPYC, Intel Xeon).", "search for the boundary's structure with the learned potential PET-OMat, 3 runs (80 to 108 atoms): 35 to 61 s each on 16 vCPUs (AMD EPYC)."]}